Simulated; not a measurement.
{"series": "Single H atoms in oxygen vacancies in amorphous oxides with In:M = 2:1", "what_changes": "the cation M, with the O that keeps every cation fully oxidised, and the cells' size and rate of cooling where the members' names differ in them. Size alone can do as much as a cation, since In-rich cells of 60 metal atoms quenched 2 to 3% denser than those of 72. Films of In, Ga and Zn alone, but for In₂O₃ in its smaller cells, were quenched by another version of the learned potential", "about": "These values are gathered from the members' own records, and the series may have further members that aren't given here. A pair of members is compared in the methods that have both. The methods disagree on it if two put it in opposite orders, each by more than any stated margin, and it's otherwise too close to tell if one is within that margin. Signs are counted likewise. A percentage is null where the mean size is within the margin. Agreement between methods doesn't show that they're right.", "quantities": [{"quantity": "the share of sites that aren't at charge +1 with the Fermi level at the conduction edge, before any hop, in %", "methods_and_checks": [{"for": ["In:Zn = 2:1, in cells of 168 atoms, cooled at 30 K/ps", "In:Ga = 2:1, in cells of 180 atoms, cooled at 10 K/ps"], "about": "Plane-wave PAW DFT, in periodic amorphous cells of about 72 metal atoms that a learned potential quenched and r²SCAN relaxed. r²SCAN found the structures, and the hybrids are single points there. DD-PBE0 has 1/ε∞ of exact exchange, and HISS is a double range-separated hybrid. \"HSE06, relaxed\" is no single point, but has each structure converged again in HSE06. At each charge DFT relaxed starting structures about the site, and for a full shell that stayed there a learned potential proposed more. The lowest form at the site was taken, which needn't be the lowest in the cell. Where hops were searched, it then settled, step by step, into any lower minimum that it reaches with its electrons kept, either over less than 0.2 eV or, if that minimum is no hop away, by a way no higher than its lowest hop. Values are for the settled form unless they say otherwise. Only forms with the H on metal were searched, and a hydroxyl beside trapped electrons may lie lower. Further electrons count as the defect's if a metal within 4.2 Å of the H has a good share of them, so their trap may be a new bond beside it. Some starts at −1 moved metals or an O by 1 to 3 Å to make room for one, and how fast such a form arises is unknown. The learned potential followed up only the first round of those starts, and only where that gave a new or lower form. A formation energy has the Fermi level at the conduction edge, counts O from ½O₂ and H from ½H₂ at rest, and has Kumagai and Oba's correction for a charge's images. A level (q/q′) is the Fermi level at which those charges tie. Levels are counted from the same method's conduction edge in the perfect cell, with its atoms at rest, so a negative one is in the gap and a positive one in the band. A site that traps nothing in r²SCAN counts as a donor in the hybrids too, in which no search was made. From each method's conduction edge, 29 levels lay on average 0.57 eV higher in r²SCAN than in the RPA with G₀W₀'s edge, and 0.40 higher in HSE06 (19 and 14% of G₀W₀'s gap). DD-PBE0's and HISS's differed from the RPA's by 2 and 5% of it (root mean squares), though their gaps are 17% wider. In a larger sample r²SCAN's offset from the RPA was about 60% greater in Ga₂O₃ than in In-rich films, and HSE06's 35% (from seven and eight levels), so both probably understate a fall in levels with Ga. Shallow forms may ionise in a larger cell, and are commonest in films with little Ga. We found no measured thermodynamic level or formation energy of this defect in an amorphous film, so those and their trends with composition are unchecked. In crystalline ZnO, r²SCAN makes H on an O site a shallow donor, as is observed. Five of hydrogen's harmonic wavenumbers in crystalline ZnO and In₂O₃ were 5.3% from measured ones in r²SCAN (root mean square, with the stretches' anharmonicity taken out), which just misses our bar of 5%. This defect's two were 8% low and 5% high. HSE06's gap of amorphous InGaZnO₄ is 21% under measured ones, and DD-PBE0's and HISS's are 8 to 9% over."}, {"for": ["In:Al = 2:1, in cells of 150 atoms, cooled at 30 K/ps"], "about": "Plane-wave PAW DFT, in periodic amorphous cells of 52 to 72 metal atoms that a learned potential quenched and r²SCAN relaxed. r²SCAN found the structures, and the hybrids are single points there. DD-PBE0 has 1/ε∞ of exact exchange, and HISS is a double range-separated hybrid. \"HSE06, relaxed\" is no single point, but has each structure converged again in HSE06. At each charge DFT relaxed starting structures about the site, and for a full shell that stayed there a learned potential proposed more. The lowest form at the site was taken, which needn't be the lowest in the cell. Where hops were searched, it then settled, step by step, into any lower minimum that it reaches with its electrons kept, either over less than 0.2 eV or, if that minimum is no hop away, by a way no higher than its lowest hop. Values are for the settled form unless they say otherwise. Only forms with the H on metal were searched, and a hydroxyl beside trapped electrons may lie lower, as one did by 1.1 eV in r²SCAN in a cell of amorphous SnO₂. Further electrons count as the defect's if a metal within 4.2 Å of the H has a good share of them, so their trap may be a new bond beside it. Some starts at −1 moved metals, an O or the H by 1 to 3 Å to make room for one, and how fast such a form arises is unknown. The learned potential followed up only the first round of those starts, and only where that gave a new or lower form. A formation energy has the Fermi level at the conduction edge, counts O from ½O₂ and H from ½H₂ at rest, and has Kumagai and Oba's correction for a charge's images. A level (q/q′) is the Fermi level at which those charges tie. Levels are counted from the same method's conduction edge in the perfect cell, with its atoms at rest, so a negative one is in the gap and a positive one in the band. A site that traps nothing in r²SCAN counts as a donor in the hybrids too, in which no search was made. A random sample of defects was repeated, across some tens of amorphous oxides of In or Sn with various other cations. From each method's conduction edge, 136 levels lay on average 0.53 eV higher in r²SCAN than in the RPA with G₀W₀'s edge, and 0.38 higher in HSE06 (20 and 14% of G₀W₀'s gap). DD-PBE0's and HISS's differed from the RPA's by 2 and 4% of it (root mean squares), though their gaps are 19 and 23% wider. None of those was a one-electron level, or that of a hydroxyl's own search. Shallow forms may ionise in a larger cell. Nothing that this method gives for defects in this film has been checked against measurements. Against six measured amorphous oxides with Sn or Mg, HSE06's gaps were on average 31% too narrow, and HISS's and DD-PBE0's 12 and 15% off (root mean squares). What follows is of the same method in oxides of In, Ga and Zn alone. We found no measured thermodynamic level or formation energy of this defect in an amorphous film, so those and their trends with composition are unchecked. In crystalline ZnO, r²SCAN makes H on an O site a shallow donor, as is observed. Five of hydrogen's harmonic wavenumbers in crystalline ZnO and In₂O₃ were 5.3% from measured ones in r²SCAN (root mean square, with the stretches' anharmonicity taken out), which just misses our bar of 5%. This defect's two were 8% low and 5% high. HSE06's gap of amorphous InGaZnO₄ is 21% under measured ones, and DD-PBE0's and HISS's are 8 to 9% over."}], "members": [{"member": "In:Zn = 2:1, in cells of 168 atoms, cooled at 30 K/ps", "note": "Of 24 sites.", "r²SCAN": 0.0, "HSE06": 0.0, "DD-PBE0": 0.0, "HISS": 0.0}, {"member": "In:Al = 2:1, in cells of 150 atoms, cooled at 30 K/ps", "note": "Of 6 sites.", "r²SCAN": 0.0, "HSE06": 0.0, "DD-PBE0": 17.0, "HISS": 17.0}, {"member": "In:Ga = 2:1, in cells of 180 atoms, cooled at 10 K/ps", "note": "Of 24 sites.", "r²SCAN": 0.0, "HSE06": 0.0, "DD-PBE0": 0.0, "HISS": 0.0}], "agreement": {"margin": 29.0, "all methods": {"on_each_member's_sign": {"agree": 0, "disagree": 0, "too_close_to_tell": 3}, "on_each_pair's_order": {"agree": 0, "disagree": 0, "too_close_to_tell": 3}}, "HSE06 against r²SCAN": {"on_each_member's_sign": {"agree": 0, "disagree": 0, "too_close_to_tell": 3}, "on_each_pair's_order": {"agree": 0, "disagree": 0, "too_close_to_tell": 3}, "mean_difference": 0.0, "mean_absolute_difference_as_percent_of_the_mean_size": null, "mean_absolute_difference_in_changes_between_members_as_percent_of_their_mean_size": null}, "DD-PBE0 against r²SCAN": {"on_each_member's_sign": {"agree": 0, "disagree": 0, "too_close_to_tell": 3}, "on_each_pair's_order": {"agree": 0, "disagree": 0, "too_close_to_tell": 3}, "mean_difference": 5.67, "mean_absolute_difference_as_percent_of_the_mean_size": null, "mean_absolute_difference_in_changes_between_members_as_percent_of_their_mean_size": null}, "HISS against r²SCAN": {"on_each_member's_sign": {"agree": 0, "disagree": 0, "too_close_to_tell": 3}, "on_each_pair's_order": {"agree": 0, "disagree": 0, "too_close_to_tell": 3}, "mean_difference": 5.67, "mean_absolute_difference_as_percent_of_the_mean_size": null, "mean_absolute_difference_in_changes_between_members_as_percent_of_their_mean_size": null}}}, {"quantity": "the mean over sites of the level (+1/−1) from the conduction edge, in eV", "methods_and_checks": [{"for": ["In:Zn = 2:1, in cells of 168 atoms, cooled at 30 K/ps", "In:Ga = 2:1, in cells of 180 atoms, cooled at 10 K/ps"], "about": "Plane-wave PAW DFT, in periodic amorphous cells of about 72 metal atoms that a learned potential quenched and r²SCAN relaxed. r²SCAN found the structures, and the hybrids are single points there. DD-PBE0 has 1/ε∞ of exact exchange, and HISS is a double range-separated hybrid. \"HSE06, relaxed\" is no single point, but has each structure converged again in HSE06. At each charge DFT relaxed starting structures about the site, and for a full shell that stayed there a learned potential proposed more. The lowest form at the site was taken, which needn't be the lowest in the cell. Where hops were searched, it then settled, step by step, into any lower minimum that it reaches with its electrons kept, either over less than 0.2 eV or, if that minimum is no hop away, by a way no higher than its lowest hop. Values are for the settled form unless they say otherwise. Only forms with the H on metal were searched, and a hydroxyl beside trapped electrons may lie lower. Further electrons count as the defect's if a metal within 4.2 Å of the H has a good share of them, so their trap may be a new bond beside it. Some starts at −1 moved metals or an O by 1 to 3 Å to make room for one, and how fast such a form arises is unknown. The learned potential followed up only the first round of those starts, and only where that gave a new or lower form. A formation energy has the Fermi level at the conduction edge, counts O from ½O₂ and H from ½H₂ at rest, and has Kumagai and Oba's correction for a charge's images. A level (q/q′) is the Fermi level at which those charges tie. Levels are counted from the same method's conduction edge in the perfect cell, with its atoms at rest, so a negative one is in the gap and a positive one in the band. A site that has no such form, as one that traps nothing, has no value. Two sites of a cell that give the same values, as where they lead to one form, count once. The methods share their sites, so they can agree on a difference that is only the sites' scatter, and the margin is only about one standard error of a difference. From each method's conduction edge, 29 levels lay on average 0.57 eV higher in r²SCAN than in the RPA with G₀W₀'s edge, and 0.40 higher in HSE06 (19 and 14% of G₀W₀'s gap). DD-PBE0's and HISS's differed from the RPA's by 2 and 5% of it (root mean squares), though their gaps are 17% wider. In a larger sample r²SCAN's offset from the RPA was about 60% greater in Ga₂O₃ than in In-rich films, and HSE06's 35% (from seven and eight levels), so both probably understate a fall in levels with Ga. Shallow forms may ionise in a larger cell, and are commonest in films with little Ga. We found no measured thermodynamic level or formation energy of this defect in an amorphous film, so those and their trends with composition are unchecked. In crystalline ZnO, r²SCAN makes H on an O site a shallow donor, as is observed. Five of hydrogen's harmonic wavenumbers in crystalline ZnO and In₂O₃ were 5.3% from measured ones in r²SCAN (root mean square, with the stretches' anharmonicity taken out), which just misses our bar of 5%. This defect's two were 8% low and 5% high. HSE06's gap of amorphous InGaZnO₄ is 21% under measured ones, and DD-PBE0's and HISS's are 8 to 9% over."}, {"for": ["In:Al = 2:1, in cells of 150 atoms, cooled at 30 K/ps"], "about": "Plane-wave PAW DFT, in periodic amorphous cells of 52 to 72 metal atoms that a learned potential quenched and r²SCAN relaxed. r²SCAN found the structures, and the hybrids are single points there. DD-PBE0 has 1/ε∞ of exact exchange, and HISS is a double range-separated hybrid. \"HSE06, relaxed\" is no single point, but has each structure converged again in HSE06. At each charge DFT relaxed starting structures about the site, and for a full shell that stayed there a learned potential proposed more. The lowest form at the site was taken, which needn't be the lowest in the cell. Where hops were searched, it then settled, step by step, into any lower minimum that it reaches with its electrons kept, either over less than 0.2 eV or, if that minimum is no hop away, by a way no higher than its lowest hop. Values are for the settled form unless they say otherwise. Only forms with the H on metal were searched, and a hydroxyl beside trapped electrons may lie lower, as one did by 1.1 eV in r²SCAN in a cell of amorphous SnO₂. Further electrons count as the defect's if a metal within 4.2 Å of the H has a good share of them, so their trap may be a new bond beside it. Some starts at −1 moved metals, an O or the H by 1 to 3 Å to make room for one, and how fast such a form arises is unknown. The learned potential followed up only the first round of those starts, and only where that gave a new or lower form. A formation energy has the Fermi level at the conduction edge, counts O from ½O₂ and H from ½H₂ at rest, and has Kumagai and Oba's correction for a charge's images. A level (q/q′) is the Fermi level at which those charges tie. Levels are counted from the same method's conduction edge in the perfect cell, with its atoms at rest, so a negative one is in the gap and a positive one in the band. A site that has no such form, as one that traps nothing, has no value. Two sites of a cell that give the same values, as where they lead to one form, count once. The methods share their sites, so they can agree on a difference that is only the sites' scatter, and the margin is only about one standard error of a difference. A random sample of defects was repeated, across some tens of amorphous oxides of In or Sn with various other cations. From each method's conduction edge, 136 levels lay on average 0.53 eV higher in r²SCAN than in the RPA with G₀W₀'s edge, and 0.38 higher in HSE06 (20 and 14% of G₀W₀'s gap). DD-PBE0's and HISS's differed from the RPA's by 2 and 4% of it (root mean squares), though their gaps are 19 and 23% wider. None of those was a one-electron level, or that of a hydroxyl's own search. Shallow forms may ionise in a larger cell. Nothing that this method gives for defects in this film has been checked against measurements. Against six measured amorphous oxides with Sn or Mg, HSE06's gaps were on average 31% too narrow, and HISS's and DD-PBE0's 12 and 15% off (root mean squares). What follows is of the same method in oxides of In, Ga and Zn alone. We found no measured thermodynamic level or formation energy of this defect in an amorphous film, so those and their trends with composition are unchecked. In crystalline ZnO, r²SCAN makes H on an O site a shallow donor, as is observed. Five of hydrogen's harmonic wavenumbers in crystalline ZnO and In₂O₃ were 5.3% from measured ones in r²SCAN (root mean square, with the stretches' anharmonicity taken out), which just misses our bar of 5%. This defect's two were 8% low and 5% high. HSE06's gap of amorphous InGaZnO₄ is 21% under measured ones, and DD-PBE0's and HISS's are 8 to 9% over."}], "members": [{"member": "In:Zn = 2:1, in cells of 168 atoms, cooled at 30 K/ps", "note": "Over 23 of 24 sites, with a standard error of about 0.05. It leaves out the 1 at which r²SCAN traps nothing, and so is probably too deep for the film as a whole. At 20 of those 23 sites it rests on a form that is shallow in r²SCAN, with a filled level over the conduction edge or within 0.3 eV of it, and half or more of such forms ionised in a larger cell.", "r²SCAN": 1.22, "HSE06": 1.06, "DD-PBE0": 0.78, "HISS": 0.79}, {"member": "In:Al = 2:1, in cells of 150 atoms, cooled at 30 K/ps", "note": "Over 6 of 6 sites, with a standard error of about 0.14. At 3 of those 6 sites it rests on a form that is shallow in r²SCAN, with a filled level over the conduction edge or within 0.3 eV of it, and half or more of such forms ionised in a larger cell of an In–Ga–Zn oxide.", "r²SCAN": 0.85, "HSE06": 0.67, "DD-PBE0": 0.24, "HISS": 0.36, "HSE06, relaxed": 0.62}, {"member": "In:Ga = 2:1, in cells of 180 atoms, cooled at 10 K/ps", "note": "Over 23 of 24 sites, with a standard error of about 0.07. At 1 of the film's sites the form at charge −1 lies over 1 eV above another trap that its search found, and such sites raise the mean. At 13 of those 23 sites it rests on a form that is shallow in r²SCAN, with a filled level over the conduction edge or within 0.3 eV of it, and half or more of such forms ionised in a larger cell.", "r²SCAN": 1.19, "HSE06": 1.02, "DD-PBE0": 0.69, "HISS": 0.72, "HSE06, relaxed": 0.97}], "agreement": {"margin": 0.2, "all methods": {"on_each_member's_sign": {"agree": 3, "disagree": 0}, "on_each_pair's_order": {"agree": 2, "disagree": 0, "too_close_to_tell": 1}}, "HSE06 against r²SCAN": {"on_each_member's_sign": {"agree": 3, "disagree": 0}, "on_each_pair's_order": {"agree": 2, "disagree": 0, "too_close_to_tell": 1}, "mean_difference": -0.17, "mean_absolute_difference_as_percent_of_the_mean_size": 15.6, "mean_absolute_difference_in_changes_between_members_as_percent_of_their_mean_size": 5.4}, "DD-PBE0 against r²SCAN": {"on_each_member's_sign": {"agree": 3, "disagree": 0}, "on_each_pair's_order": {"agree": 2, "disagree": 0, "too_close_to_tell": 1}, "mean_difference": -0.517, "mean_absolute_difference_as_percent_of_the_mean_size": 47.5, "mean_absolute_difference_in_changes_between_members_as_percent_of_their_mean_size": 45.9}, "HISS against r²SCAN": {"on_each_member's_sign": {"agree": 3, "disagree": 0}, "on_each_pair's_order": {"agree": 2, "disagree": 0, "too_close_to_tell": 1}, "mean_difference": -0.463, "mean_absolute_difference_as_percent_of_the_mean_size": 42.6, "mean_absolute_difference_in_changes_between_members_as_percent_of_their_mean_size": 16.2}, "HSE06, relaxed against r²SCAN": {"on_each_member's_sign": {"agree": 2, "disagree": 0}, "on_each_pair's_order": {"agree": 1, "disagree": 0}, "mean_difference": -0.225, "mean_absolute_difference_as_percent_of_the_mean_size": 22.1, "mean_absolute_difference_in_changes_between_members_as_percent_of_their_mean_size": 2.9}}}, {"quantity": "the mean over sites of the level (+1/−1) from the conduction edge once each charge has made the most downhill of its lowest few hops, if any, in eV", "methods_and_checks": [{"for": ["In:Zn = 2:1, in cells of 168 atoms, cooled at 30 K/ps", "In:Ga = 2:1, in cells of 180 atoms, cooled at 10 K/ps"], "about": "Plane-wave PAW DFT, in periodic amorphous cells of about 72 metal atoms that a learned potential quenched and r²SCAN relaxed. r²SCAN found the structures, and the hybrids are single points there. DD-PBE0 has 1/ε∞ of exact exchange, and HISS is a double range-separated hybrid. \"HSE06, relaxed\" is no single point, but has each structure converged again in HSE06. At each charge DFT relaxed starting structures about the site, and for a full shell that stayed there a learned potential proposed more. The lowest form at the site was taken, which needn't be the lowest in the cell. Where hops were searched, it then settled, step by step, into any lower minimum that it reaches with its electrons kept, either over less than 0.2 eV or, if that minimum is no hop away, by a way no higher than its lowest hop. Values are for the settled form unless they say otherwise. Only forms with the H on metal were searched, and a hydroxyl beside trapped electrons may lie lower. Further electrons count as the defect's if a metal within 4.2 Å of the H has a good share of them, so their trap may be a new bond beside it. Some starts at −1 moved metals or an O by 1 to 3 Å to make room for one, and how fast such a form arises is unknown. The learned potential followed up only the first round of those starts, and only where that gave a new or lower form. A formation energy has the Fermi level at the conduction edge, counts O from ½O₂ and H from ½H₂ at rest, and has Kumagai and Oba's correction for a charge's images. A level (q/q′) is the Fermi level at which those charges tie. Levels are counted from the same method's conduction edge in the perfect cell, with its atoms at rest, so a negative one is in the gap and a positive one in the band. A site that has no such form, as one that traps nothing, has no value. Two sites of a cell that give the same values, as where they lead to one form, count once. The methods share their sites, so they can agree on a difference that is only the sites' scatter, and the margin is only about one standard error of a difference. From each method's conduction edge, 29 levels lay on average 0.57 eV higher in r²SCAN than in the RPA with G₀W₀'s edge, and 0.40 higher in HSE06 (19 and 14% of G₀W₀'s gap). DD-PBE0's and HISS's differed from the RPA's by 2 and 5% of it (root mean squares), though their gaps are 17% wider. In a larger sample r²SCAN's offset from the RPA was about 60% greater in Ga₂O₃ than in In-rich films, and HSE06's 35% (from seven and eight levels), so both probably understate a fall in levels with Ga. Shallow forms may ionise in a larger cell, and are commonest in films with little Ga. We found no measured thermodynamic level or formation energy of this defect in an amorphous film, so those and their trends with composition are unchecked. In crystalline ZnO, r²SCAN makes H on an O site a shallow donor, as is observed. Five of hydrogen's harmonic wavenumbers in crystalline ZnO and In₂O₃ were 5.3% from measured ones in r²SCAN (root mean square, with the stretches' anharmonicity taken out), which just misses our bar of 5%. This defect's two were 8% low and 5% high. HSE06's gap of amorphous InGaZnO₄ is 21% under measured ones, and DD-PBE0's and HISS's are 8 to 9% over."}, {"for": ["In:Al = 2:1, in cells of 150 atoms, cooled at 30 K/ps"], "about": "Plane-wave PAW DFT, in periodic amorphous cells of 52 to 72 metal atoms that a learned potential quenched and r²SCAN relaxed. r²SCAN found the structures, and the hybrids are single points there. DD-PBE0 has 1/ε∞ of exact exchange, and HISS is a double range-separated hybrid. \"HSE06, relaxed\" is no single point, but has each structure converged again in HSE06. At each charge DFT relaxed starting structures about the site, and for a full shell that stayed there a learned potential proposed more. The lowest form at the site was taken, which needn't be the lowest in the cell. Where hops were searched, it then settled, step by step, into any lower minimum that it reaches with its electrons kept, either over less than 0.2 eV or, if that minimum is no hop away, by a way no higher than its lowest hop. Values are for the settled form unless they say otherwise. Only forms with the H on metal were searched, and a hydroxyl beside trapped electrons may lie lower, as one did by 1.1 eV in r²SCAN in a cell of amorphous SnO₂. Further electrons count as the defect's if a metal within 4.2 Å of the H has a good share of them, so their trap may be a new bond beside it. Some starts at −1 moved metals, an O or the H by 1 to 3 Å to make room for one, and how fast such a form arises is unknown. The learned potential followed up only the first round of those starts, and only where that gave a new or lower form. A formation energy has the Fermi level at the conduction edge, counts O from ½O₂ and H from ½H₂ at rest, and has Kumagai and Oba's correction for a charge's images. A level (q/q′) is the Fermi level at which those charges tie. Levels are counted from the same method's conduction edge in the perfect cell, with its atoms at rest, so a negative one is in the gap and a positive one in the band. A site that has no such form, as one that traps nothing, has no value. Two sites of a cell that give the same values, as where they lead to one form, count once. The methods share their sites, so they can agree on a difference that is only the sites' scatter, and the margin is only about one standard error of a difference. A random sample of defects was repeated, across some tens of amorphous oxides of In or Sn with various other cations. From each method's conduction edge, 136 levels lay on average 0.53 eV higher in r²SCAN than in the RPA with G₀W₀'s edge, and 0.38 higher in HSE06 (20 and 14% of G₀W₀'s gap). DD-PBE0's and HISS's differed from the RPA's by 2 and 4% of it (root mean squares), though their gaps are 19 and 23% wider. None of those was a one-electron level, or that of a hydroxyl's own search. Shallow forms may ionise in a larger cell. Nothing that this method gives for defects in this film has been checked against measurements. Against six measured amorphous oxides with Sn or Mg, HSE06's gaps were on average 31% too narrow, and HISS's and DD-PBE0's 12 and 15% off (root mean squares). What follows is of the same method in oxides of In, Ga and Zn alone. We found no measured thermodynamic level or formation energy of this defect in an amorphous film, so those and their trends with composition are unchecked. In crystalline ZnO, r²SCAN makes H on an O site a shallow donor, as is observed. Five of hydrogen's harmonic wavenumbers in crystalline ZnO and In₂O₃ were 5.3% from measured ones in r²SCAN (root mean square, with the stretches' anharmonicity taken out), which just misses our bar of 5%. This defect's two were 8% low and 5% high. HSE06's gap of amorphous InGaZnO₄ is 21% under measured ones, and DD-PBE0's and HISS's are 8 to 9% over."}], "members": [{"member": "In:Zn = 2:1, in cells of 168 atoms, cooled at 30 K/ps", "note": "Over 23 of 24 sites, with a standard error of about 0.05. It leaves out the 1 at which r²SCAN traps nothing, and so is probably too deep for the film as a whole. At 20 of those 23 sites it rests on a form that is shallow in r²SCAN, with a filled level over the conduction edge or within 0.3 eV of it, and half or more of such forms ionised in a larger cell.", "r²SCAN": 1.34, "HSE06": 1.19, "DD-PBE0": 0.9, "HISS": 0.87}, {"member": "In:Al = 2:1, in cells of 150 atoms, cooled at 30 K/ps", "note": "Over 6 of 6 sites, with a standard error of about 0.14. At 3 of those 6 sites it rests on a form that is shallow in r²SCAN, with a filled level over the conduction edge or within 0.3 eV of it, and half or more of such forms ionised in a larger cell of an In–Ga–Zn oxide.", "r²SCAN": 0.92, "HSE06": 0.76, "DD-PBE0": 0.34, "HISS": 0.44, "HSE06, relaxed": 0.71}, {"member": "In:Ga = 2:1, in cells of 180 atoms, cooled at 10 K/ps", "note": "Over 23 of 24 sites, with a standard error of about 0.07. At 1 of the film's sites the form at charge −1 lies over 1 eV above another trap that its search found, and such sites raise the mean. At 13 of those 23 sites it rests on a form that is shallow in r²SCAN, with a filled level over the conduction edge or within 0.3 eV of it, and half or more of such forms ionised in a larger cell.", "r²SCAN": 1.28, "HSE06": 1.13, "DD-PBE0": 0.8, "HISS": 0.79, "HSE06, relaxed": 1.08}], "agreement": {"margin": 0.2, "all methods": {"on_each_member's_sign": {"agree": 3, "disagree": 0}, "on_each_pair's_order": {"agree": 2, "disagree": 0, "too_close_to_tell": 1}}, "HSE06 against r²SCAN": {"on_each_member's_sign": {"agree": 3, "disagree": 0}, "on_each_pair's_order": {"agree": 2, "disagree": 0, "too_close_to_tell": 1}, "mean_difference": -0.153, "mean_absolute_difference_as_percent_of_the_mean_size": 13.0, "mean_absolute_difference_in_changes_between_members_as_percent_of_their_mean_size": 2.4}, "DD-PBE0 against r²SCAN": {"on_each_member's_sign": {"agree": 3, "disagree": 0}, "on_each_pair's_order": {"agree": 2, "disagree": 0, "too_close_to_tell": 1}, "mean_difference": -0.5, "mean_absolute_difference_as_percent_of_the_mean_size": 42.4, "mean_absolute_difference_in_changes_between_members_as_percent_of_their_mean_size": 33.3}, "HISS against r²SCAN": {"on_each_member's_sign": {"agree": 3, "disagree": 0}, "on_each_pair's_order": {"agree": 2, "disagree": 0, "too_close_to_tell": 1}, "mean_difference": -0.48, "mean_absolute_difference_as_percent_of_the_mean_size": 40.7, "mean_absolute_difference_in_changes_between_members_as_percent_of_their_mean_size": 4.8}, "HSE06, relaxed against r²SCAN": {"on_each_member's_sign": {"agree": 2, "disagree": 0}, "on_each_pair's_order": {"agree": 1, "disagree": 0}, "mean_difference": -0.205, "mean_absolute_difference_as_percent_of_the_mean_size": 18.6, "mean_absolute_difference_in_changes_between_members_as_percent_of_their_mean_size": 2.8}}}, {"quantity": "the mean over sites of the formation energy at charge +1, in eV", "methods_and_checks": [{"for": ["In:Zn = 2:1, in cells of 168 atoms, cooled at 30 K/ps", "In:Ga = 2:1, in cells of 180 atoms, cooled at 10 K/ps"], "about": "Plane-wave PAW DFT, in periodic amorphous cells of about 72 metal atoms that a learned potential quenched and r²SCAN relaxed. r²SCAN found the structures, and the hybrids are single points there. DD-PBE0 has 1/ε∞ of exact exchange, and HISS is a double range-separated hybrid. \"HSE06, relaxed\" is no single point, but has each structure converged again in HSE06. At each charge DFT relaxed starting structures about the site, and for a full shell that stayed there a learned potential proposed more. The lowest form at the site was taken, which needn't be the lowest in the cell. Where hops were searched, it then settled, step by step, into any lower minimum that it reaches with its electrons kept, either over less than 0.2 eV or, if that minimum is no hop away, by a way no higher than its lowest hop. Values are for the settled form unless they say otherwise. Only forms with the H on metal were searched, and a hydroxyl beside trapped electrons may lie lower. Further electrons count as the defect's if a metal within 4.2 Å of the H has a good share of them, so their trap may be a new bond beside it. Some starts at −1 moved metals or an O by 1 to 3 Å to make room for one, and how fast such a form arises is unknown. The learned potential followed up only the first round of those starts, and only where that gave a new or lower form. A formation energy has the Fermi level at the conduction edge, counts O from ½O₂ and H from ½H₂ at rest, and has Kumagai and Oba's correction for a charge's images. A level (q/q′) is the Fermi level at which those charges tie. Levels are counted from the same method's conduction edge in the perfect cell, with its atoms at rest, so a negative one is in the gap and a positive one in the band. A site that has no such form, as one that traps nothing, has no value. Two sites of a cell that give the same values, as where they lead to one form, count once. The methods share their sites, so they can agree on a difference that is only the sites' scatter, and the margin is only about one standard error of a difference. From each method's conduction edge, 29 levels lay on average 0.57 eV higher in r²SCAN than in the RPA with G₀W₀'s edge, and 0.40 higher in HSE06 (19 and 14% of G₀W₀'s gap). DD-PBE0's and HISS's differed from the RPA's by 2 and 5% of it (root mean squares), though their gaps are 17% wider. In a larger sample r²SCAN's offset from the RPA was about 60% greater in Ga₂O₃ than in In-rich films, and HSE06's 35% (from seven and eight levels), so both probably understate a fall in levels with Ga. Shallow forms may ionise in a larger cell, and are commonest in films with little Ga. We found no measured thermodynamic level or formation energy of this defect in an amorphous film, so those and their trends with composition are unchecked. In crystalline ZnO, r²SCAN makes H on an O site a shallow donor, as is observed. Five of hydrogen's harmonic wavenumbers in crystalline ZnO and In₂O₃ were 5.3% from measured ones in r²SCAN (root mean square, with the stretches' anharmonicity taken out), which just misses our bar of 5%. This defect's two were 8% low and 5% high. HSE06's gap of amorphous InGaZnO₄ is 21% under measured ones, and DD-PBE0's and HISS's are 8 to 9% over."}, {"for": ["In:Al = 2:1, in cells of 150 atoms, cooled at 30 K/ps"], "about": "Plane-wave PAW DFT, in periodic amorphous cells of 52 to 72 metal atoms that a learned potential quenched and r²SCAN relaxed. r²SCAN found the structures, and the hybrids are single points there. DD-PBE0 has 1/ε∞ of exact exchange, and HISS is a double range-separated hybrid. \"HSE06, relaxed\" is no single point, but has each structure converged again in HSE06. At each charge DFT relaxed starting structures about the site, and for a full shell that stayed there a learned potential proposed more. The lowest form at the site was taken, which needn't be the lowest in the cell. Where hops were searched, it then settled, step by step, into any lower minimum that it reaches with its electrons kept, either over less than 0.2 eV or, if that minimum is no hop away, by a way no higher than its lowest hop. Values are for the settled form unless they say otherwise. Only forms with the H on metal were searched, and a hydroxyl beside trapped electrons may lie lower, as one did by 1.1 eV in r²SCAN in a cell of amorphous SnO₂. Further electrons count as the defect's if a metal within 4.2 Å of the H has a good share of them, so their trap may be a new bond beside it. Some starts at −1 moved metals, an O or the H by 1 to 3 Å to make room for one, and how fast such a form arises is unknown. The learned potential followed up only the first round of those starts, and only where that gave a new or lower form. A formation energy has the Fermi level at the conduction edge, counts O from ½O₂ and H from ½H₂ at rest, and has Kumagai and Oba's correction for a charge's images. A level (q/q′) is the Fermi level at which those charges tie. Levels are counted from the same method's conduction edge in the perfect cell, with its atoms at rest, so a negative one is in the gap and a positive one in the band. A site that has no such form, as one that traps nothing, has no value. Two sites of a cell that give the same values, as where they lead to one form, count once. The methods share their sites, so they can agree on a difference that is only the sites' scatter, and the margin is only about one standard error of a difference. A random sample of defects was repeated, across some tens of amorphous oxides of In or Sn with various other cations. From each method's conduction edge, 136 levels lay on average 0.53 eV higher in r²SCAN than in the RPA with G₀W₀'s edge, and 0.38 higher in HSE06 (20 and 14% of G₀W₀'s gap). DD-PBE0's and HISS's differed from the RPA's by 2 and 4% of it (root mean squares), though their gaps are 19 and 23% wider. None of those was a one-electron level, or that of a hydroxyl's own search. Shallow forms may ionise in a larger cell. Nothing that this method gives for defects in this film has been checked against measurements. Against six measured amorphous oxides with Sn or Mg, HSE06's gaps were on average 31% too narrow, and HISS's and DD-PBE0's 12 and 15% off (root mean squares). What follows is of the same method in oxides of In, Ga and Zn alone. We found no measured thermodynamic level or formation energy of this defect in an amorphous film, so those and their trends with composition are unchecked. In crystalline ZnO, r²SCAN makes H on an O site a shallow donor, as is observed. Five of hydrogen's harmonic wavenumbers in crystalline ZnO and In₂O₃ were 5.3% from measured ones in r²SCAN (root mean square, with the stretches' anharmonicity taken out), which just misses our bar of 5%. This defect's two were 8% low and 5% high. HSE06's gap of amorphous InGaZnO₄ is 21% under measured ones, and DD-PBE0's and HISS's are 8 to 9% over."}], "members": [{"member": "In:Zn = 2:1, in cells of 168 atoms, cooled at 30 K/ps", "note": "Over 21 of 24 sites, with a standard error of about 0.06.", "r²SCAN": 2.38, "HSE06": 2.36, "DD-PBE0": 2.65, "HISS": 2.95, "HSE06, relaxed": 2.41}, {"member": "In:Al = 2:1, in cells of 150 atoms, cooled at 30 K/ps", "note": "Over 6 of 6 sites, with a standard error of about 0.08.", "r²SCAN": 3.19, "HSE06": 3.14, "DD-PBE0": 3.6, "HISS": 3.74, "HSE06, relaxed": 3.17}, {"member": "In:Ga = 2:1, in cells of 180 atoms, cooled at 10 K/ps", "note": "Over 23 of 24 sites, with a standard error of about 0.08.", "r²SCAN": 2.9, "HSE06": 2.86, "DD-PBE0": 3.21, "HISS": 3.48, "HSE06, relaxed": 2.92}], "agreement": {"margin": 0.11, "all methods": {"on_each_member's_sign": {"agree": 3, "disagree": 0}, "on_each_pair's_order": {"agree": 3, "disagree": 0}}, "HSE06 against r²SCAN": {"on_each_member's_sign": {"agree": 3, "disagree": 0}, "on_each_pair's_order": {"agree": 3, "disagree": 0}, "mean_difference": -0.0367, "mean_absolute_difference_as_percent_of_the_mean_size": 1.3, "mean_absolute_difference_in_changes_between_members_as_percent_of_their_mean_size": 3.7}, "DD-PBE0 against r²SCAN": {"on_each_member's_sign": {"agree": 3, "disagree": 0}, "on_each_pair's_order": {"agree": 3, "disagree": 0}, "mean_difference": 0.33, "mean_absolute_difference_as_percent_of_the_mean_size": 11.7, "mean_absolute_difference_in_changes_between_members_as_percent_of_their_mean_size": 17.3}, "HISS against r²SCAN": {"on_each_member's_sign": {"agree": 3, "disagree": 0}, "on_each_pair's_order": {"agree": 3, "disagree": 0}, "mean_difference": 0.567, "mean_absolute_difference_as_percent_of_the_mean_size": 20.1, "mean_absolute_difference_in_changes_between_members_as_percent_of_their_mean_size": 3.7}, "HSE06, relaxed against r²SCAN": {"on_each_member's_sign": {"agree": 3, "disagree": 0}, "on_each_pair's_order": {"agree": 3, "disagree": 0}, "mean_difference": 0.01, "mean_absolute_difference_as_percent_of_the_mean_size": 0.8, "mean_absolute_difference_in_changes_between_members_as_percent_of_their_mean_size": 6.2}}}, {"quantity": "the mean over sites of the formation energy at charge −1, in eV", "methods_and_checks": [{"for": ["In:Zn = 2:1, in cells of 168 atoms, cooled at 30 K/ps", "In:Ga = 2:1, in cells of 180 atoms, cooled at 10 K/ps"], "about": "Plane-wave PAW DFT, in periodic amorphous cells of about 72 metal atoms that a learned potential quenched and r²SCAN relaxed. r²SCAN found the structures, and the hybrids are single points there. DD-PBE0 has 1/ε∞ of exact exchange, and HISS is a double range-separated hybrid. \"HSE06, relaxed\" is no single point, but has each structure converged again in HSE06. At each charge DFT relaxed starting structures about the site, and for a full shell that stayed there a learned potential proposed more. The lowest form at the site was taken, which needn't be the lowest in the cell. Where hops were searched, it then settled, step by step, into any lower minimum that it reaches with its electrons kept, either over less than 0.2 eV or, if that minimum is no hop away, by a way no higher than its lowest hop. Values are for the settled form unless they say otherwise. Only forms with the H on metal were searched, and a hydroxyl beside trapped electrons may lie lower. Further electrons count as the defect's if a metal within 4.2 Å of the H has a good share of them, so their trap may be a new bond beside it. Some starts at −1 moved metals or an O by 1 to 3 Å to make room for one, and how fast such a form arises is unknown. The learned potential followed up only the first round of those starts, and only where that gave a new or lower form. A formation energy has the Fermi level at the conduction edge, counts O from ½O₂ and H from ½H₂ at rest, and has Kumagai and Oba's correction for a charge's images. A level (q/q′) is the Fermi level at which those charges tie. Levels are counted from the same method's conduction edge in the perfect cell, with its atoms at rest, so a negative one is in the gap and a positive one in the band. A site that has no such form, as one that traps nothing, has no value. Two sites of a cell that give the same values, as where they lead to one form, count once. The methods share their sites, so they can agree on a difference that is only the sites' scatter, and the margin is only about one standard error of a difference. From each method's conduction edge, 29 levels lay on average 0.57 eV higher in r²SCAN than in the RPA with G₀W₀'s edge, and 0.40 higher in HSE06 (19 and 14% of G₀W₀'s gap). DD-PBE0's and HISS's differed from the RPA's by 2 and 5% of it (root mean squares), though their gaps are 17% wider. In a larger sample r²SCAN's offset from the RPA was about 60% greater in Ga₂O₃ than in In-rich films, and HSE06's 35% (from seven and eight levels), so both probably understate a fall in levels with Ga. Shallow forms may ionise in a larger cell, and are commonest in films with little Ga. We found no measured thermodynamic level or formation energy of this defect in an amorphous film, so those and their trends with composition are unchecked. In crystalline ZnO, r²SCAN makes H on an O site a shallow donor, as is observed. Five of hydrogen's harmonic wavenumbers in crystalline ZnO and In₂O₃ were 5.3% from measured ones in r²SCAN (root mean square, with the stretches' anharmonicity taken out), which just misses our bar of 5%. This defect's two were 8% low and 5% high. HSE06's gap of amorphous InGaZnO₄ is 21% under measured ones, and DD-PBE0's and HISS's are 8 to 9% over."}, {"for": ["In:Al = 2:1, in cells of 150 atoms, cooled at 30 K/ps"], "about": "Plane-wave PAW DFT, in periodic amorphous cells of 52 to 72 metal atoms that a learned potential quenched and r²SCAN relaxed. r²SCAN found the structures, and the hybrids are single points there. DD-PBE0 has 1/ε∞ of exact exchange, and HISS is a double range-separated hybrid. \"HSE06, relaxed\" is no single point, but has each structure converged again in HSE06. At each charge DFT relaxed starting structures about the site, and for a full shell that stayed there a learned potential proposed more. The lowest form at the site was taken, which needn't be the lowest in the cell. Where hops were searched, it then settled, step by step, into any lower minimum that it reaches with its electrons kept, either over less than 0.2 eV or, if that minimum is no hop away, by a way no higher than its lowest hop. Values are for the settled form unless they say otherwise. Only forms with the H on metal were searched, and a hydroxyl beside trapped electrons may lie lower, as one did by 1.1 eV in r²SCAN in a cell of amorphous SnO₂. Further electrons count as the defect's if a metal within 4.2 Å of the H has a good share of them, so their trap may be a new bond beside it. Some starts at −1 moved metals, an O or the H by 1 to 3 Å to make room for one, and how fast such a form arises is unknown. The learned potential followed up only the first round of those starts, and only where that gave a new or lower form. A formation energy has the Fermi level at the conduction edge, counts O from ½O₂ and H from ½H₂ at rest, and has Kumagai and Oba's correction for a charge's images. A level (q/q′) is the Fermi level at which those charges tie. Levels are counted from the same method's conduction edge in the perfect cell, with its atoms at rest, so a negative one is in the gap and a positive one in the band. A site that has no such form, as one that traps nothing, has no value. Two sites of a cell that give the same values, as where they lead to one form, count once. The methods share their sites, so they can agree on a difference that is only the sites' scatter, and the margin is only about one standard error of a difference. A random sample of defects was repeated, across some tens of amorphous oxides of In or Sn with various other cations. From each method's conduction edge, 136 levels lay on average 0.53 eV higher in r²SCAN than in the RPA with G₀W₀'s edge, and 0.38 higher in HSE06 (20 and 14% of G₀W₀'s gap). DD-PBE0's and HISS's differed from the RPA's by 2 and 4% of it (root mean squares), though their gaps are 19 and 23% wider. None of those was a one-electron level, or that of a hydroxyl's own search. Shallow forms may ionise in a larger cell. Nothing that this method gives for defects in this film has been checked against measurements. Against six measured amorphous oxides with Sn or Mg, HSE06's gaps were on average 31% too narrow, and HISS's and DD-PBE0's 12 and 15% off (root mean squares). What follows is of the same method in oxides of In, Ga and Zn alone. We found no measured thermodynamic level or formation energy of this defect in an amorphous film, so those and their trends with composition are unchecked. In crystalline ZnO, r²SCAN makes H on an O site a shallow donor, as is observed. Five of hydrogen's harmonic wavenumbers in crystalline ZnO and In₂O₃ were 5.3% from measured ones in r²SCAN (root mean square, with the stretches' anharmonicity taken out), which just misses our bar of 5%. This defect's two were 8% low and 5% high. HSE06's gap of amorphous InGaZnO₄ is 21% under measured ones, and DD-PBE0's and HISS's are 8 to 9% over."}], "members": [{"member": "In:Zn = 2:1, in cells of 168 atoms, cooled at 30 K/ps", "note": "Over 19 of 24 sites, with a standard error of about 0.11. At 16 of those 19 sites it rests on a form that is shallow in r²SCAN, with a filled level over the conduction edge or within 0.3 eV of it, and half or more of such forms ionised in a larger cell.", "r²SCAN": 4.75, "HSE06": 4.4, "DD-PBE0": 4.12, "HISS": 4.44, "HSE06, relaxed": 4.36}, {"member": "In:Al = 2:1, in cells of 150 atoms, cooled at 30 K/ps", "note": "Over 6 of 6 sites, with a standard error of about 0.29. At 3 of those 6 sites it rests on a form that is shallow in r²SCAN, with a filled level over the conduction edge or within 0.3 eV of it, and half or more of such forms ionised in a larger cell of an In–Ga–Zn oxide."}, {"member": "In:Ga = 2:1, in cells of 180 atoms, cooled at 10 K/ps", "note": "Over 23 of 24 sites, with a standard error of about 0.12. At 1 of the film's sites the form at charge −1 lies over 1 eV above another trap that its search found, and such sites raise the mean. At 13 of those 23 sites it rests on a form that is shallow in r²SCAN, with a filled level over the conduction edge or within 0.3 eV of it, and half or more of such forms ionised in a larger cell.", "r²SCAN": 5.28, "HSE06": 4.91, "DD-PBE0": 4.59, "HISS": 4.92, "HSE06, relaxed": 4.86}]}, {"quantity": "the mean over sites of the trapped electrons' Kohn–Sham level, where it's the highest filled one, at charge −1, from the conduction edge, in eV", "methods_and_checks": [{"for": ["In:Zn = 2:1, in cells of 168 atoms, cooled at 30 K/ps", "In:Ga = 2:1, in cells of 180 atoms, cooled at 10 K/ps"], "about": "Plane-wave PAW DFT, in periodic amorphous cells of about 72 metal atoms that a learned potential quenched and r²SCAN relaxed. r²SCAN found the structures, and the hybrids are single points there. DD-PBE0 has 1/ε∞ of exact exchange, and HISS is a double range-separated hybrid. \"HSE06, relaxed\" is no single point, but has each structure converged again in HSE06. At each charge DFT relaxed starting structures about the site, and for a full shell that stayed there a learned potential proposed more. The lowest form at the site was taken, which needn't be the lowest in the cell. Where hops were searched, it then settled, step by step, into any lower minimum that it reaches with its electrons kept, either over less than 0.2 eV or, if that minimum is no hop away, by a way no higher than its lowest hop. Values are for the settled form unless they say otherwise. Only forms with the H on metal were searched, and a hydroxyl beside trapped electrons may lie lower. Further electrons count as the defect's if a metal within 4.2 Å of the H has a good share of them, so their trap may be a new bond beside it. Some starts at −1 moved metals or an O by 1 to 3 Å to make room for one, and how fast such a form arises is unknown. The learned potential followed up only the first round of those starts, and only where that gave a new or lower form. A formation energy has the Fermi level at the conduction edge, counts O from ½O₂ and H from ½H₂ at rest, and has Kumagai and Oba's correction for a charge's images. A level (q/q′) is the Fermi level at which those charges tie. Levels are counted from the same method's conduction edge in the perfect cell, with its atoms at rest, so a negative one is in the gap and a positive one in the band. A site that has no such form, as one that traps nothing, has no value. Two sites of a cell that give the same values, as where they lead to one form, count once. The methods share their sites, so they can agree on a difference that is only the sites' scatter, and the margin is only about one standard error of a difference. From each method's conduction edge, 29 levels lay on average 0.57 eV higher in r²SCAN than in the RPA with G₀W₀'s edge, and 0.40 higher in HSE06 (19 and 14% of G₀W₀'s gap). DD-PBE0's and HISS's differed from the RPA's by 2 and 5% of it (root mean squares), though their gaps are 17% wider. In a larger sample r²SCAN's offset from the RPA was about 60% greater in Ga₂O₃ than in In-rich films, and HSE06's 35% (from seven and eight levels), so both probably understate a fall in levels with Ga. Shallow forms may ionise in a larger cell, and are commonest in films with little Ga. We found no measured thermodynamic level or formation energy of this defect in an amorphous film, so those and their trends with composition are unchecked. In crystalline ZnO, r²SCAN makes H on an O site a shallow donor, as is observed. Five of hydrogen's harmonic wavenumbers in crystalline ZnO and In₂O₃ were 5.3% from measured ones in r²SCAN (root mean square, with the stretches' anharmonicity taken out), which just misses our bar of 5%. This defect's two were 8% low and 5% high. HSE06's gap of amorphous InGaZnO₄ is 21% under measured ones, and DD-PBE0's and HISS's are 8 to 9% over."}, {"for": ["In:Al = 2:1, in cells of 150 atoms, cooled at 30 K/ps"], "about": "Plane-wave PAW DFT, in periodic amorphous cells of 52 to 72 metal atoms that a learned potential quenched and r²SCAN relaxed. r²SCAN found the structures, and the hybrids are single points there. DD-PBE0 has 1/ε∞ of exact exchange, and HISS is a double range-separated hybrid. \"HSE06, relaxed\" is no single point, but has each structure converged again in HSE06. At each charge DFT relaxed starting structures about the site, and for a full shell that stayed there a learned potential proposed more. The lowest form at the site was taken, which needn't be the lowest in the cell. Where hops were searched, it then settled, step by step, into any lower minimum that it reaches with its electrons kept, either over less than 0.2 eV or, if that minimum is no hop away, by a way no higher than its lowest hop. Values are for the settled form unless they say otherwise. Only forms with the H on metal were searched, and a hydroxyl beside trapped electrons may lie lower, as one did by 1.1 eV in r²SCAN in a cell of amorphous SnO₂. Further electrons count as the defect's if a metal within 4.2 Å of the H has a good share of them, so their trap may be a new bond beside it. Some starts at −1 moved metals, an O or the H by 1 to 3 Å to make room for one, and how fast such a form arises is unknown. The learned potential followed up only the first round of those starts, and only where that gave a new or lower form. A formation energy has the Fermi level at the conduction edge, counts O from ½O₂ and H from ½H₂ at rest, and has Kumagai and Oba's correction for a charge's images. A level (q/q′) is the Fermi level at which those charges tie. Levels are counted from the same method's conduction edge in the perfect cell, with its atoms at rest, so a negative one is in the gap and a positive one in the band. A site that has no such form, as one that traps nothing, has no value. Two sites of a cell that give the same values, as where they lead to one form, count once. The methods share their sites, so they can agree on a difference that is only the sites' scatter, and the margin is only about one standard error of a difference. A random sample of defects was repeated, across some tens of amorphous oxides of In or Sn with various other cations. From each method's conduction edge, 136 levels lay on average 0.53 eV higher in r²SCAN than in the RPA with G₀W₀'s edge, and 0.38 higher in HSE06 (20 and 14% of G₀W₀'s gap). DD-PBE0's and HISS's differed from the RPA's by 2 and 4% of it (root mean squares), though their gaps are 19 and 23% wider. None of those was a one-electron level, or that of a hydroxyl's own search. Shallow forms may ionise in a larger cell. Nothing that this method gives for defects in this film has been checked against measurements. Against six measured amorphous oxides with Sn or Mg, HSE06's gaps were on average 31% too narrow, and HISS's and DD-PBE0's 12 and 15% off (root mean squares). What follows is of the same method in oxides of In, Ga and Zn alone. We found no measured thermodynamic level or formation energy of this defect in an amorphous film, so those and their trends with composition are unchecked. In crystalline ZnO, r²SCAN makes H on an O site a shallow donor, as is observed. Five of hydrogen's harmonic wavenumbers in crystalline ZnO and In₂O₃ were 5.3% from measured ones in r²SCAN (root mean square, with the stretches' anharmonicity taken out), which just misses our bar of 5%. This defect's two were 8% low and 5% high. HSE06's gap of amorphous InGaZnO₄ is 21% under measured ones, and DD-PBE0's and HISS's are 8 to 9% over."}], "members": [{"member": "In:Zn = 2:1, in cells of 168 atoms, cooled at 30 K/ps", "note": "Over 19 of 24 sites, with a standard error of about 0.08. It leaves out any site whose level is buried in the valence band in one of these methods, and so may be too shallow. At 16 of those 19 sites it rests on a form that is shallow in r²SCAN, with a filled level over the conduction edge or within 0.3 eV of it, and half or more of such forms ionised in a larger cell.", "r²SCAN": -0.02, "HSE06": -0.54, "DD-PBE0": -1.16, "HISS": -1.03, "HSE06, relaxed": -0.67}, {"member": "In:Al = 2:1, in cells of 150 atoms, cooled at 30 K/ps", "note": "Over 6 of 6 sites, with a standard error of about 0.14. It leaves out any site whose level is buried in the valence band in one of these methods, and so may be too shallow. At 3 of those 6 sites it rests on a form that is shallow in r²SCAN, with a filled level over the conduction edge or within 0.3 eV of it, and half or more of such forms ionised in a larger cell of an In–Ga–Zn oxide.", "r²SCAN": -0.42, "HSE06": -0.95, "DD-PBE0": -1.85, "HISS": -1.45, "HSE06, relaxed": -1.05}, {"member": "In:Ga = 2:1, in cells of 180 atoms, cooled at 10 K/ps", "note": "Over 23 of 24 sites, with a standard error of about 0.07. It leaves out any site whose level is buried in the valence band in one of these methods, and so may be too shallow. At 13 of those 23 sites it rests on a form that is shallow in r²SCAN, with a filled level over the conduction edge or within 0.3 eV of it, and half or more of such forms ionised in a larger cell.", "r²SCAN": -0.31, "HSE06": -0.86, "DD-PBE0": -1.58, "HISS": -1.4, "HSE06, relaxed": -0.97}], "agreement": {"margin": 0.2, "all methods": {"on_each_member's_sign": {"agree": 2, "disagree": 0, "too_close_to_tell": 1}, "on_each_pair's_order": {"agree": 2, "disagree": 0, "too_close_to_tell": 1}}, "HSE06 against r²SCAN": {"on_each_member's_sign": {"agree": 2, "disagree": 0, "too_close_to_tell": 1}, "on_each_pair's_order": {"agree": 2, "disagree": 0, "too_close_to_tell": 1}, "mean_difference": -0.533, "mean_absolute_difference_as_percent_of_the_mean_size": 213.3, "mean_absolute_difference_in_changes_between_members_as_percent_of_their_mean_size": 7.5}, "DD-PBE0 against r²SCAN": {"on_each_member's_sign": {"agree": 2, "disagree": 0, "too_close_to_tell": 1}, "on_each_pair's_order": {"agree": 2, "disagree": 0, "too_close_to_tell": 1}, "mean_difference": -1.28, "mean_absolute_difference_as_percent_of_the_mean_size": 512.0, "mean_absolute_difference_in_changes_between_members_as_percent_of_their_mean_size": 72.5}, "HISS against r²SCAN": {"on_each_member's_sign": {"agree": 2, "disagree": 0, "too_close_to_tell": 1}, "on_each_pair's_order": {"agree": 2, "disagree": 0, "too_close_to_tell": 1}, "mean_difference": -1.04, "mean_absolute_difference_as_percent_of_the_mean_size": 417.3, "mean_absolute_difference_in_changes_between_members_as_percent_of_their_mean_size": 20.0}, "HSE06, relaxed against r²SCAN": {"on_each_member's_sign": {"agree": 2, "disagree": 0, "too_close_to_tell": 1}, "on_each_pair's_order": {"agree": 2, "disagree": 0, "too_close_to_tell": 1}, "mean_difference": -0.647, "mean_absolute_difference_as_percent_of_the_mean_size": 258.7, "mean_absolute_difference_in_changes_between_members_as_percent_of_their_mean_size": 7.5}}}, {"quantity": "the mean over sites of the energy of filling the same site's vacancy from H₂, from charge 0 to +1, for each H and with electrons at the conduction edge, in eV", "methods_and_checks": [{"for": ["In:Zn = 2:1, in cells of 168 atoms, cooled at 30 K/ps", "In:Ga = 2:1, in cells of 180 atoms, cooled at 10 K/ps"], "about": "Plane-wave PAW DFT, in periodic amorphous cells of about 72 metal atoms that a learned potential quenched and r²SCAN relaxed. r²SCAN found the structures, and the hybrids are single points there. DD-PBE0 has 1/ε∞ of exact exchange, and HISS is a double range-separated hybrid. \"HSE06, relaxed\" is no single point, but has each structure converged again in HSE06. At each charge DFT relaxed starting structures about the site, and for a full shell that stayed there a learned potential proposed more. The lowest form at the site was taken, which needn't be the lowest in the cell. Where hops were searched, it then settled, step by step, into any lower minimum that it reaches with its electrons kept, either over less than 0.2 eV or, if that minimum is no hop away, by a way no higher than its lowest hop. Values are for the settled form unless they say otherwise. Only forms with the H on metal were searched, and a hydroxyl beside trapped electrons may lie lower. Further electrons count as the defect's if a metal within 4.2 Å of the H has a good share of them, so their trap may be a new bond beside it. Some starts at −1 moved metals or an O by 1 to 3 Å to make room for one, and how fast such a form arises is unknown. The learned potential followed up only the first round of those starts, and only where that gave a new or lower form. A formation energy has the Fermi level at the conduction edge, counts O from ½O₂ and H from ½H₂ at rest, and has Kumagai and Oba's correction for a charge's images. A level (q/q′) is the Fermi level at which those charges tie. Levels are counted from the same method's conduction edge in the perfect cell, with its atoms at rest, so a negative one is in the gap and a positive one in the band. A site that has no such form, as one that traps nothing, has no value. Two sites of a cell that give the same values, as where they lead to one form, count once. The methods share their sites, so they can agree on a difference that is only the sites' scatter, and the margin is only about one standard error of a difference. From each method's conduction edge, 29 levels lay on average 0.57 eV higher in r²SCAN than in the RPA with G₀W₀'s edge, and 0.40 higher in HSE06 (19 and 14% of G₀W₀'s gap). DD-PBE0's and HISS's differed from the RPA's by 2 and 5% of it (root mean squares), though their gaps are 17% wider. In a larger sample r²SCAN's offset from the RPA was about 60% greater in Ga₂O₃ than in In-rich films, and HSE06's 35% (from seven and eight levels), so both probably understate a fall in levels with Ga. Shallow forms may ionise in a larger cell, and are commonest in films with little Ga. We found no measured thermodynamic level or formation energy of this defect in an amorphous film, so those and their trends with composition are unchecked. In crystalline ZnO, r²SCAN makes H on an O site a shallow donor, as is observed. Five of hydrogen's harmonic wavenumbers in crystalline ZnO and In₂O₃ were 5.3% from measured ones in r²SCAN (root mean square, with the stretches' anharmonicity taken out), which just misses our bar of 5%. This defect's two were 8% low and 5% high. HSE06's gap of amorphous InGaZnO₄ is 21% under measured ones, and DD-PBE0's and HISS's are 8 to 9% over."}, {"for": ["In:Al = 2:1, in cells of 150 atoms, cooled at 30 K/ps"], "about": "Plane-wave PAW DFT, in periodic amorphous cells of 52 to 72 metal atoms that a learned potential quenched and r²SCAN relaxed. r²SCAN found the structures, and the hybrids are single points there. DD-PBE0 has 1/ε∞ of exact exchange, and HISS is a double range-separated hybrid. \"HSE06, relaxed\" is no single point, but has each structure converged again in HSE06. At each charge DFT relaxed starting structures about the site, and for a full shell that stayed there a learned potential proposed more. The lowest form at the site was taken, which needn't be the lowest in the cell. Where hops were searched, it then settled, step by step, into any lower minimum that it reaches with its electrons kept, either over less than 0.2 eV or, if that minimum is no hop away, by a way no higher than its lowest hop. Values are for the settled form unless they say otherwise. Only forms with the H on metal were searched, and a hydroxyl beside trapped electrons may lie lower, as one did by 1.1 eV in r²SCAN in a cell of amorphous SnO₂. Further electrons count as the defect's if a metal within 4.2 Å of the H has a good share of them, so their trap may be a new bond beside it. Some starts at −1 moved metals, an O or the H by 1 to 3 Å to make room for one, and how fast such a form arises is unknown. The learned potential followed up only the first round of those starts, and only where that gave a new or lower form. A formation energy has the Fermi level at the conduction edge, counts O from ½O₂ and H from ½H₂ at rest, and has Kumagai and Oba's correction for a charge's images. A level (q/q′) is the Fermi level at which those charges tie. Levels are counted from the same method's conduction edge in the perfect cell, with its atoms at rest, so a negative one is in the gap and a positive one in the band. A site that has no such form, as one that traps nothing, has no value. Two sites of a cell that give the same values, as where they lead to one form, count once. The methods share their sites, so they can agree on a difference that is only the sites' scatter, and the margin is only about one standard error of a difference. A random sample of defects was repeated, across some tens of amorphous oxides of In or Sn with various other cations. From each method's conduction edge, 136 levels lay on average 0.53 eV higher in r²SCAN than in the RPA with G₀W₀'s edge, and 0.38 higher in HSE06 (20 and 14% of G₀W₀'s gap). DD-PBE0's and HISS's differed from the RPA's by 2 and 4% of it (root mean squares), though their gaps are 19 and 23% wider. None of those was a one-electron level, or that of a hydroxyl's own search. Shallow forms may ionise in a larger cell. Nothing that this method gives for defects in this film has been checked against measurements. Against six measured amorphous oxides with Sn or Mg, HSE06's gaps were on average 31% too narrow, and HISS's and DD-PBE0's 12 and 15% off (root mean squares). What follows is of the same method in oxides of In, Ga and Zn alone. We found no measured thermodynamic level or formation energy of this defect in an amorphous film, so those and their trends with composition are unchecked. In crystalline ZnO, r²SCAN makes H on an O site a shallow donor, as is observed. Five of hydrogen's harmonic wavenumbers in crystalline ZnO and In₂O₃ were 5.3% from measured ones in r²SCAN (root mean square, with the stretches' anharmonicity taken out), which just misses our bar of 5%. This defect's two were 8% low and 5% high. HSE06's gap of amorphous InGaZnO₄ is 21% under measured ones, and DD-PBE0's and HISS's are 8 to 9% over."}], "members": [{"member": "In:Zn = 2:1, in cells of 168 atoms, cooled at 30 K/ps", "note": "Over 17 of 24 sites, with a standard error of about 0.11.", "r²SCAN": -0.9, "HSE06": -0.7, "DD-PBE0": -0.42, "HISS": -0.55}, {"member": "In:Al = 2:1, in cells of 150 atoms, cooled at 30 K/ps", "note": "Over 4 of 6 sites, with a standard error of about 0.13.", "r²SCAN": -0.49, "HSE06": -0.3, "DD-PBE0": 0.08, "HISS": -0.17, "HSE06, relaxed": -0.27}, {"member": "In:Ga = 2:1, in cells of 180 atoms, cooled at 10 K/ps", "note": "Over 17 of 24 sites, with a standard error of about 0.05.", "r²SCAN": -0.83, "HSE06": -0.65, "DD-PBE0": -0.34, "HISS": -0.51, "HSE06, relaxed": -0.6}], "agreement": {"margin": 0.18, "all methods": {"on_each_member's_sign": {"agree": 2, "disagree": 0, "too_close_to_tell": 1}, "on_each_pair's_order": {"agree": 2, "disagree": 0, "too_close_to_tell": 1}}, "HSE06 against r²SCAN": {"on_each_member's_sign": {"agree": 3, "disagree": 0}, "on_each_pair's_order": {"agree": 2, "disagree": 0, "too_close_to_tell": 1}, "mean_difference": 0.19, "mean_absolute_difference_as_percent_of_the_mean_size": 25.7, "mean_absolute_difference_in_changes_between_members_as_percent_of_their_mean_size": 4.9}, "DD-PBE0 against r²SCAN": {"on_each_member's_sign": {"agree": 2, "disagree": 0, "too_close_to_tell": 1}, "on_each_pair's_order": {"agree": 2, "disagree": 0, "too_close_to_tell": 1}, "mean_difference": 0.513, "mean_absolute_difference_as_percent_of_the_mean_size": 69.4, "mean_absolute_difference_in_changes_between_members_as_percent_of_their_mean_size": 22.0}, "HISS against r²SCAN": {"on_each_member's_sign": {"agree": 2, "disagree": 0, "too_close_to_tell": 1}, "on_each_pair's_order": {"agree": 2, "disagree": 0, "too_close_to_tell": 1}, "mean_difference": 0.33, "mean_absolute_difference_as_percent_of_the_mean_size": 44.6, "mean_absolute_difference_in_changes_between_members_as_percent_of_their_mean_size": 7.3}, "HSE06, relaxed against r²SCAN": {"on_each_member's_sign": {"agree": 2, "disagree": 0}, "on_each_pair's_order": {"agree": 1, "disagree": 0}, "mean_difference": 0.225, "mean_absolute_difference_as_percent_of_the_mean_size": 34.1, "mean_absolute_difference_in_changes_between_members_as_percent_of_their_mean_size": 2.9}}}, {"quantity": "the mean over sites of the energy of filling the same site's vacancy from H₂, from charge +2 to +1, for each H and with electrons at the conduction edge, in eV", "methods_and_checks": [{"for": ["In:Zn = 2:1, in cells of 168 atoms, cooled at 30 K/ps", "In:Ga = 2:1, in cells of 180 atoms, cooled at 10 K/ps"], "about": "Plane-wave PAW DFT, in periodic amorphous cells of about 72 metal atoms that a learned potential quenched and r²SCAN relaxed. r²SCAN found the structures, and the hybrids are single points there. DD-PBE0 has 1/ε∞ of exact exchange, and HISS is a double range-separated hybrid. \"HSE06, relaxed\" is no single point, but has each structure converged again in HSE06. At each charge DFT relaxed starting structures about the site, and for a full shell that stayed there a learned potential proposed more. The lowest form at the site was taken, which needn't be the lowest in the cell. Where hops were searched, it then settled, step by step, into any lower minimum that it reaches with its electrons kept, either over less than 0.2 eV or, if that minimum is no hop away, by a way no higher than its lowest hop. Values are for the settled form unless they say otherwise. Only forms with the H on metal were searched, and a hydroxyl beside trapped electrons may lie lower. Further electrons count as the defect's if a metal within 4.2 Å of the H has a good share of them, so their trap may be a new bond beside it. Some starts at −1 moved metals or an O by 1 to 3 Å to make room for one, and how fast such a form arises is unknown. The learned potential followed up only the first round of those starts, and only where that gave a new or lower form. A formation energy has the Fermi level at the conduction edge, counts O from ½O₂ and H from ½H₂ at rest, and has Kumagai and Oba's correction for a charge's images. A level (q/q′) is the Fermi level at which those charges tie. Levels are counted from the same method's conduction edge in the perfect cell, with its atoms at rest, so a negative one is in the gap and a positive one in the band. A site that has no such form, as one that traps nothing, has no value. Two sites of a cell that give the same values, as where they lead to one form, count once. The methods share their sites, so they can agree on a difference that is only the sites' scatter, and the margin is only about one standard error of a difference. From each method's conduction edge, 29 levels lay on average 0.57 eV higher in r²SCAN than in the RPA with G₀W₀'s edge, and 0.40 higher in HSE06 (19 and 14% of G₀W₀'s gap). DD-PBE0's and HISS's differed from the RPA's by 2 and 5% of it (root mean squares), though their gaps are 17% wider. In a larger sample r²SCAN's offset from the RPA was about 60% greater in Ga₂O₃ than in In-rich films, and HSE06's 35% (from seven and eight levels), so both probably understate a fall in levels with Ga. Shallow forms may ionise in a larger cell, and are commonest in films with little Ga. We found no measured thermodynamic level or formation energy of this defect in an amorphous film, so those and their trends with composition are unchecked. In crystalline ZnO, r²SCAN makes H on an O site a shallow donor, as is observed. Five of hydrogen's harmonic wavenumbers in crystalline ZnO and In₂O₃ were 5.3% from measured ones in r²SCAN (root mean square, with the stretches' anharmonicity taken out), which just misses our bar of 5%. This defect's two were 8% low and 5% high. HSE06's gap of amorphous InGaZnO₄ is 21% under measured ones, and DD-PBE0's and HISS's are 8 to 9% over."}, {"for": ["In:Al = 2:1, in cells of 150 atoms, cooled at 30 K/ps"], "about": "Plane-wave PAW DFT, in periodic amorphous cells of 52 to 72 metal atoms that a learned potential quenched and r²SCAN relaxed. r²SCAN found the structures, and the hybrids are single points there. DD-PBE0 has 1/ε∞ of exact exchange, and HISS is a double range-separated hybrid. \"HSE06, relaxed\" is no single point, but has each structure converged again in HSE06. At each charge DFT relaxed starting structures about the site, and for a full shell that stayed there a learned potential proposed more. The lowest form at the site was taken, which needn't be the lowest in the cell. Where hops were searched, it then settled, step by step, into any lower minimum that it reaches with its electrons kept, either over less than 0.2 eV or, if that minimum is no hop away, by a way no higher than its lowest hop. Values are for the settled form unless they say otherwise. Only forms with the H on metal were searched, and a hydroxyl beside trapped electrons may lie lower, as one did by 1.1 eV in r²SCAN in a cell of amorphous SnO₂. Further electrons count as the defect's if a metal within 4.2 Å of the H has a good share of them, so their trap may be a new bond beside it. Some starts at −1 moved metals, an O or the H by 1 to 3 Å to make room for one, and how fast such a form arises is unknown. The learned potential followed up only the first round of those starts, and only where that gave a new or lower form. A formation energy has the Fermi level at the conduction edge, counts O from ½O₂ and H from ½H₂ at rest, and has Kumagai and Oba's correction for a charge's images. A level (q/q′) is the Fermi level at which those charges tie. Levels are counted from the same method's conduction edge in the perfect cell, with its atoms at rest, so a negative one is in the gap and a positive one in the band. A site that has no such form, as one that traps nothing, has no value. Two sites of a cell that give the same values, as where they lead to one form, count once. The methods share their sites, so they can agree on a difference that is only the sites' scatter, and the margin is only about one standard error of a difference. A random sample of defects was repeated, across some tens of amorphous oxides of In or Sn with various other cations. From each method's conduction edge, 136 levels lay on average 0.53 eV higher in r²SCAN than in the RPA with G₀W₀'s edge, and 0.38 higher in HSE06 (20 and 14% of G₀W₀'s gap). DD-PBE0's and HISS's differed from the RPA's by 2 and 4% of it (root mean squares), though their gaps are 19 and 23% wider. None of those was a one-electron level, or that of a hydroxyl's own search. Shallow forms may ionise in a larger cell. Nothing that this method gives for defects in this film has been checked against measurements. Against six measured amorphous oxides with Sn or Mg, HSE06's gaps were on average 31% too narrow, and HISS's and DD-PBE0's 12 and 15% off (root mean squares). What follows is of the same method in oxides of In, Ga and Zn alone. We found no measured thermodynamic level or formation energy of this defect in an amorphous film, so those and their trends with composition are unchecked. In crystalline ZnO, r²SCAN makes H on an O site a shallow donor, as is observed. Five of hydrogen's harmonic wavenumbers in crystalline ZnO and In₂O₃ were 5.3% from measured ones in r²SCAN (root mean square, with the stretches' anharmonicity taken out), which just misses our bar of 5%. This defect's two were 8% low and 5% high. HSE06's gap of amorphous InGaZnO₄ is 21% under measured ones, and DD-PBE0's and HISS's are 8 to 9% over."}], "members": [{"member": "In:Zn = 2:1, in cells of 168 atoms, cooled at 30 K/ps", "note": "Over 23 of 24 sites, with a standard error of about 0.11.", "r²SCAN": 0.25, "HSE06": 0.09, "DD-PBE0": -0.2, "HISS": -0.35}, {"member": "In:Al = 2:1, in cells of 150 atoms, cooled at 30 K/ps", "note": "Over 5 of 6 sites, with a standard error of about 0.21.", "r²SCAN": -0.04, "HSE06": -0.16, "DD-PBE0": -0.61, "HISS": -0.56, "HSE06, relaxed": -0.18}, {"member": "In:Ga = 2:1, in cells of 180 atoms, cooled at 10 K/ps", "note": "Over 19 of 24 sites, with a standard error of about 0.12.", "r²SCAN": 0.19, "HSE06": 0.07, "DD-PBE0": -0.28, "HISS": -0.37}], "agreement": {"margin": 0.3, "all methods": {"on_each_member's_sign": {"agree": 0, "disagree": 0, "too_close_to_tell": 3}, "on_each_pair's_order": {"agree": 0, "disagree": 0, "too_close_to_tell": 3}}, "HSE06 against r²SCAN": {"on_each_member's_sign": {"agree": 0, "disagree": 0, "too_close_to_tell": 3}, "on_each_pair's_order": {"agree": 0, "disagree": 0, "too_close_to_tell": 3}, "mean_difference": -0.133, "mean_absolute_difference_as_percent_of_the_mean_size": null, "mean_absolute_difference_in_changes_between_members_as_percent_of_their_mean_size": null}, "DD-PBE0 against r²SCAN": {"on_each_member's_sign": {"agree": 0, "disagree": 0, "too_close_to_tell": 3}, "on_each_pair's_order": {"agree": 0, "disagree": 0, "too_close_to_tell": 3}, "mean_difference": -0.497, "mean_absolute_difference_as_percent_of_the_mean_size": null, "mean_absolute_difference_in_changes_between_members_as_percent_of_their_mean_size": null}, "HISS against r²SCAN": {"on_each_member's_sign": {"agree": 0, "disagree": 0, "too_close_to_tell": 3}, "on_each_pair's_order": {"agree": 0, "disagree": 0, "too_close_to_tell": 3}, "mean_difference": -0.56, "mean_absolute_difference_as_percent_of_the_mean_size": null, "mean_absolute_difference_in_changes_between_members_as_percent_of_their_mean_size": null}}}, {"quantity": "the mean over sites of the barrier of the lowest hop found at charge +1 (from H on metal to a hydroxyl), in eV", "methods_and_checks": [{"for": ["In:Zn = 2:1, in cells of 168 atoms, cooled at 30 K/ps", "In:Ga = 2:1, in cells of 180 atoms, cooled at 10 K/ps"], "about": "Plane-wave PAW DFT, in periodic amorphous cells of about 72 metal atoms that a learned potential quenched and r²SCAN relaxed. r²SCAN found the structures, and the hybrids are single points there. DD-PBE0 has 1/ε∞ of exact exchange, and HISS is a double range-separated hybrid. \"HSE06, relaxed\" is no single point, but has each structure converged again in HSE06. At each charge DFT relaxed starting structures about the site, and for a full shell that stayed there a learned potential proposed more. The lowest form at the site was taken, which needn't be the lowest in the cell. Where hops were searched, it then settled, step by step, into any lower minimum that it reaches with its electrons kept, either over less than 0.2 eV or, if that minimum is no hop away, by a way no higher than its lowest hop. Values are for the settled form unless they say otherwise. Only forms with the H on metal were searched, and a hydroxyl beside trapped electrons may lie lower. Further electrons count as the defect's if a metal within 4.2 Å of the H has a good share of them, so their trap may be a new bond beside it. Some starts at −1 moved metals or an O by 1 to 3 Å to make room for one, and how fast such a form arises is unknown. The learned potential followed up only the first round of those starts, and only where that gave a new or lower form. A hop moves an O or H by over 1.5 Å to another site, or changes what an H is bonded to. It keeps any trapped electrons at every minimum and saddle on its way, and in r²SCAN has a barrier back of at least 0.15 eV. Its barrier is r²SCAN's highest saddle over the start, with no zero-point energy or correction for images. Where it has several, those within 0.1 eV of that one were tested too, and some lower ones, as where its prefactor is large. Its rate adds the waiting time over any of them that lengthens the wait by a quarter or more in some method. An untested one may still be the slowest. A rate is along that one way, and counts no time in any minimum but the start. A hop's end may fall further. A single hop may be undone, so these aren't the activation energies of diffusion. A hop is a site's lowest of its sort in r²SCAN, even where the defect would sooner ionise. A site has no value where none of that sort was converged, and may have none where its search suggests a lower one, so those that have one needn't be typical. Nor has it one in a method in which the hop is shallow, with a filled level at its start or a counted saddle over the conduction edge or within 0.3 eV of it. Two sites of a cell that give the same values, as where they lead to one form, count once. The methods share their sites, so they can agree on a difference that is only the sites' scatter, and the margin is only about one standard error of a difference. Against the RPA at the same structures, 36 barriers of defects with H were on average 12% lower in r²SCAN, and 7 to 8% in HSE06 and DD-PBE0, while HISS's scattered by 12%. For 24 of bare vacancies, the root mean square difference was 5% in HSE06 and DD-PBE0, 10% in r²SCAN and 14% in HISS. Converged again in cells eight times as large, in r²SCAN at the lower cutoff, 61 barriers moved by 0.10 eV (root mean square; 12% of their mean), and most where the defect rearranges the film widely. Nine more had saddles whose filled level lay over r²SCAN's conduction edge or within 0.3 eV of it, and at least four of those ionised. Even with their electrons kept at the defect, the nine fell by 25% on average (17% in HSE06 at those structures), and two by over 75%. We found no measured barrier or rate that is known to be this defect's, so these values are unchecked. Models of films' anneals and transistors' drift that were built on like calculations have missed their tests against measurements."}, {"for": ["In:Al = 2:1, in cells of 150 atoms, cooled at 30 K/ps"], "about": "Plane-wave PAW DFT, in periodic amorphous cells of 52 to 72 metal atoms that a learned potential quenched and r²SCAN relaxed. r²SCAN found the structures, and the hybrids are single points there. DD-PBE0 has 1/ε∞ of exact exchange, and HISS is a double range-separated hybrid. \"HSE06, relaxed\" is no single point, but has each structure converged again in HSE06. At each charge DFT relaxed starting structures about the site, and for a full shell that stayed there a learned potential proposed more. The lowest form at the site was taken, which needn't be the lowest in the cell. Where hops were searched, it then settled, step by step, into any lower minimum that it reaches with its electrons kept, either over less than 0.2 eV or, if that minimum is no hop away, by a way no higher than its lowest hop. Values are for the settled form unless they say otherwise. Only forms with the H on metal were searched, and a hydroxyl beside trapped electrons may lie lower, as one did by 1.1 eV in r²SCAN in a cell of amorphous SnO₂. Further electrons count as the defect's if a metal within 4.2 Å of the H has a good share of them, so their trap may be a new bond beside it. Some starts at −1 moved metals, an O or the H by 1 to 3 Å to make room for one, and how fast such a form arises is unknown. The learned potential followed up only the first round of those starts, and only where that gave a new or lower form. A hop moves an O or H by over 1.5 Å to another site, or changes what an H is bonded to. It keeps any trapped electrons at every minimum and saddle on its way, and in r²SCAN has a barrier back of at least 0.15 eV. Its barrier is r²SCAN's highest saddle over the start, with no zero-point energy or correction for images. Where it has several, those within 0.1 eV of that one were tested too, and some lower ones, as where its prefactor is large. Its rate adds the waiting time over any of them that lengthens the wait by a quarter or more in some method. An untested one may still be the slowest. A rate is along that one way, and counts no time in any minimum but the start. A hop's end may fall further. A single hop may be undone, so these aren't the activation energies of diffusion. A hop is a site's lowest of its sort in r²SCAN, even where the defect would sooner ionise. A site has no value where none of that sort was converged, and may have none where its search suggests a lower one, so those that have one needn't be typical. Nor has it one in a method in which the hop is shallow, with a filled level at its start or a counted saddle over the conduction edge or within 0.3 eV of it. Two sites of a cell that give the same values, as where they lead to one form, count once. The methods share their sites, so they can agree on a difference that is only the sites' scatter, and the margin is only about one standard error of a difference. A random sample of defects was repeated, across some tens of amorphous oxides of In or Sn with various other cations. Against the RPA at the same structures, 227 barriers differed by 14% of their mean in r²SCAN, 8% in HSE06, 7% in DD-PBE0 and 18% in HISS (root mean squares). On average r²SCAN's were 7% lower, and HISS's 7% higher. The following tests are of the same methods in amorphous In–Ga–Zn oxides, and not in this film. Converged again in cells eight times as large, in r²SCAN at the lower cutoff, 61 barriers moved by 0.10 eV (root mean square; 12% of their mean), and most where the defect rearranges the film widely. Nine more had saddles whose filled level lay over r²SCAN's conduction edge or within 0.3 eV of it, and at least four of those ionised. Even with their electrons kept at the defect, the nine fell by 25% on average (17% in HSE06 at those structures), and two by over 75%. Nothing that this method gives for defects in this film has been checked against measurements. Against six measured amorphous oxides with Sn or Mg, HSE06's gaps were on average 31% too narrow, and HISS's and DD-PBE0's 12 and 15% off (root mean squares). What follows is of the same method in oxides of In, Ga and Zn alone. We found no measured barrier or rate that is known to be this defect's, so these values are unchecked. Models of films' anneals and transistors' drift that were built on like calculations have missed their tests against measurements."}], "members": [{"member": "In:Zn = 2:1, in cells of 168 atoms, cooled at 30 K/ps", "note": "Over 14 of 24 sites, with a standard error of about 0.10. In r²SCAN the defect would probably ionise first at 4 of them.", "r²SCAN": 1.19, "HSE06": 1.23, "DD-PBE0": 1.24, "HISS": 1.41, "HSE06, relaxed": 1.24}, {"member": "In:Al = 2:1, in cells of 150 atoms, cooled at 30 K/ps", "note": "Over 5 of 6 sites, with a standard error of about 0.09.", "r²SCAN": 1.07, "HSE06": 1.1, "DD-PBE0": 1.15, "HISS": 1.31, "HSE06, relaxed": 1.1}, {"member": "In:Ga = 2:1, in cells of 180 atoms, cooled at 10 K/ps", "note": "Over 21 of 24 sites, with a standard error of about 0.09. In r²SCAN the defect would probably ionise first at 7 of them.", "r²SCAN": 1.18, "HSE06": 1.23, "DD-PBE0": 1.25, "HISS": 1.44, "HSE06, relaxed": 1.22}], "agreement": {"margin": 0.14, "all methods": {"on_each_member's_sign": {"agree": 3, "disagree": 0}, "on_each_pair's_order": {"agree": 0, "disagree": 0, "too_close_to_tell": 3}}, "HSE06 against r²SCAN": {"on_each_member's_sign": {"agree": 3, "disagree": 0}, "on_each_pair's_order": {"agree": 0, "disagree": 0, "too_close_to_tell": 3}, "mean_difference": 0.04, "mean_absolute_difference_as_percent_of_the_mean_size": 3.5, "mean_absolute_difference_in_changes_between_members_as_percent_of_their_mean_size": null}, "DD-PBE0 against r²SCAN": {"on_each_member's_sign": {"agree": 3, "disagree": 0}, "on_each_pair's_order": {"agree": 0, "disagree": 0, "too_close_to_tell": 3}, "mean_difference": 0.0667, "mean_absolute_difference_as_percent_of_the_mean_size": 5.8, "mean_absolute_difference_in_changes_between_members_as_percent_of_their_mean_size": null}, "HISS against r²SCAN": {"on_each_member's_sign": {"agree": 3, "disagree": 0}, "on_each_pair's_order": {"agree": 0, "disagree": 0, "too_close_to_tell": 3}, "mean_difference": 0.24, "mean_absolute_difference_as_percent_of_the_mean_size": 20.9, "mean_absolute_difference_in_changes_between_members_as_percent_of_their_mean_size": null}, "HSE06, relaxed against r²SCAN": {"on_each_member's_sign": {"agree": 3, "disagree": 0}, "on_each_pair's_order": {"agree": 0, "disagree": 0, "too_close_to_tell": 3}, "mean_difference": 0.04, "mean_absolute_difference_as_percent_of_the_mean_size": 3.5, "mean_absolute_difference_in_changes_between_members_as_percent_of_their_mean_size": null}}}, {"quantity": "the mean over sites of log10 of the rate per second of the lowest hop found at charge +1 (from H on metal to a hydroxyl), at 400 °C", "methods_and_checks": [{"for": ["In:Zn = 2:1, in cells of 168 atoms, cooled at 30 K/ps", "In:Ga = 2:1, in cells of 180 atoms, cooled at 10 K/ps"], "about": "Plane-wave PAW DFT, in periodic amorphous cells of about 72 metal atoms that a learned potential quenched and r²SCAN relaxed. r²SCAN found the structures, and the hybrids are single points there. DD-PBE0 has 1/ε∞ of exact exchange, and HISS is a double range-separated hybrid. \"HSE06, relaxed\" is no single point, but has each structure converged again in HSE06. At each charge DFT relaxed starting structures about the site, and for a full shell that stayed there a learned potential proposed more. The lowest form at the site was taken, which needn't be the lowest in the cell. Where hops were searched, it then settled, step by step, into any lower minimum that it reaches with its electrons kept, either over less than 0.2 eV or, if that minimum is no hop away, by a way no higher than its lowest hop. Values are for the settled form unless they say otherwise. Only forms with the H on metal were searched, and a hydroxyl beside trapped electrons may lie lower. Further electrons count as the defect's if a metal within 4.2 Å of the H has a good share of them, so their trap may be a new bond beside it. Some starts at −1 moved metals or an O by 1 to 3 Å to make room for one, and how fast such a form arises is unknown. The learned potential followed up only the first round of those starts, and only where that gave a new or lower form. A hop moves an O or H by over 1.5 Å to another site, or changes what an H is bonded to. It keeps any trapped electrons at every minimum and saddle on its way, and in r²SCAN has a barrier back of at least 0.15 eV. Its barrier is r²SCAN's highest saddle over the start, with no zero-point energy or correction for images. Where it has several, those within 0.1 eV of that one were tested too, and some lower ones, as where its prefactor is large. Its rate adds the waiting time over any of them that lengthens the wait by a quarter or more in some method. An untested one may still be the slowest. A rate is along that one way, and counts no time in any minimum but the start. A hop's end may fall further. A single hop may be undone, so these aren't the activation energies of diffusion. A hop is a site's lowest of its sort in r²SCAN, even where the defect would sooner ionise. A site has no value where none of that sort was converged, and may have none where its search suggests a lower one, so those that have one needn't be typical. Nor has it one in a method in which the hop is shallow, with a filled level at its start or a counted saddle over the conduction edge or within 0.3 eV of it. Rates are from harmonic transition-state theory with quantum modes and no thermal expansion, times Skodje and Truhlar's tunnelling factor for a parabolic barrier. A prefactor is one saddle's rate divided by exp(−barrier/kT), so it includes the zero-point energy, which the barrier leaves out. Every method's rate has r²SCAN's prefactor, in which any other mode within 15 cm⁻¹ of zero counts as 15. Two sites of a cell that give the same values, as where they lead to one form, count once. The methods share their sites, so they can agree on a difference that is only the sites' scatter, and the margin is only about one standard error of a difference. Against the RPA at the same structures, 36 barriers of defects with H were on average 12% lower in r²SCAN, and 7 to 8% in HSE06 and DD-PBE0, while HISS's scattered by 12%. For 24 of bare vacancies, the root mean square difference was 5% in HSE06 and DD-PBE0, 10% in r²SCAN and 14% in HISS. Converged again in cells eight times as large, in r²SCAN at the lower cutoff, 61 barriers moved by 0.10 eV (root mean square; 12% of their mean), and most where the defect rearranges the film widely. Nine more had saddles whose filled level lay over r²SCAN's conduction edge or within 0.3 eV of it, and at least four of those ionised. Even with their electrons kept at the defect, the nine fell by 25% on average (17% in HSE06 at those structures), and two by over 75%. We found no measured barrier or rate that is known to be this defect's, so these values are unchecked. Models of films' anneals and transistors' drift that were built on like calculations have missed their tests against measurements."}, {"for": ["In:Al = 2:1, in cells of 150 atoms, cooled at 30 K/ps"], "about": "Plane-wave PAW DFT, in periodic amorphous cells of 52 to 72 metal atoms that a learned potential quenched and r²SCAN relaxed. r²SCAN found the structures, and the hybrids are single points there. DD-PBE0 has 1/ε∞ of exact exchange, and HISS is a double range-separated hybrid. \"HSE06, relaxed\" is no single point, but has each structure converged again in HSE06. At each charge DFT relaxed starting structures about the site, and for a full shell that stayed there a learned potential proposed more. The lowest form at the site was taken, which needn't be the lowest in the cell. Where hops were searched, it then settled, step by step, into any lower minimum that it reaches with its electrons kept, either over less than 0.2 eV or, if that minimum is no hop away, by a way no higher than its lowest hop. Values are for the settled form unless they say otherwise. Only forms with the H on metal were searched, and a hydroxyl beside trapped electrons may lie lower, as one did by 1.1 eV in r²SCAN in a cell of amorphous SnO₂. Further electrons count as the defect's if a metal within 4.2 Å of the H has a good share of them, so their trap may be a new bond beside it. Some starts at −1 moved metals, an O or the H by 1 to 3 Å to make room for one, and how fast such a form arises is unknown. The learned potential followed up only the first round of those starts, and only where that gave a new or lower form. A hop moves an O or H by over 1.5 Å to another site, or changes what an H is bonded to. It keeps any trapped electrons at every minimum and saddle on its way, and in r²SCAN has a barrier back of at least 0.15 eV. Its barrier is r²SCAN's highest saddle over the start, with no zero-point energy or correction for images. Where it has several, those within 0.1 eV of that one were tested too, and some lower ones, as where its prefactor is large. Its rate adds the waiting time over any of them that lengthens the wait by a quarter or more in some method. An untested one may still be the slowest. A rate is along that one way, and counts no time in any minimum but the start. A hop's end may fall further. A single hop may be undone, so these aren't the activation energies of diffusion. A hop is a site's lowest of its sort in r²SCAN, even where the defect would sooner ionise. A site has no value where none of that sort was converged, and may have none where its search suggests a lower one, so those that have one needn't be typical. Nor has it one in a method in which the hop is shallow, with a filled level at its start or a counted saddle over the conduction edge or within 0.3 eV of it. Rates are from harmonic transition-state theory with quantum modes and no thermal expansion, times Skodje and Truhlar's tunnelling factor for a parabolic barrier. A prefactor is one saddle's rate divided by exp(−barrier/kT), so it includes the zero-point energy, which the barrier leaves out. Every method's rate has r²SCAN's prefactor, in which any other mode within 15 cm⁻¹ of zero counts as 15. Two sites of a cell that give the same values, as where they lead to one form, count once. The methods share their sites, so they can agree on a difference that is only the sites' scatter, and the margin is only about one standard error of a difference. A random sample of defects was repeated, across some tens of amorphous oxides of In or Sn with various other cations. Against the RPA at the same structures, 227 barriers differed by 14% of their mean in r²SCAN, 8% in HSE06, 7% in DD-PBE0 and 18% in HISS (root mean squares). On average r²SCAN's were 7% lower, and HISS's 7% higher. The following tests are of the same methods in amorphous In–Ga–Zn oxides, and not in this film. Converged again in cells eight times as large, in r²SCAN at the lower cutoff, 61 barriers moved by 0.10 eV (root mean square; 12% of their mean), and most where the defect rearranges the film widely. Nine more had saddles whose filled level lay over r²SCAN's conduction edge or within 0.3 eV of it, and at least four of those ionised. Even with their electrons kept at the defect, the nine fell by 25% on average (17% in HSE06 at those structures), and two by over 75%. Nothing that this method gives for defects in this film has been checked against measurements. Against six measured amorphous oxides with Sn or Mg, HSE06's gaps were on average 31% too narrow, and HISS's and DD-PBE0's 12 and 15% off (root mean squares). What follows is of the same method in oxides of In, Ga and Zn alone. We found no measured barrier or rate that is known to be this defect's, so these values are unchecked. Models of films' anneals and transistors' drift that were built on like calculations have missed their tests against measurements."}], "members": [{"member": "In:Zn = 2:1, in cells of 168 atoms, cooled at 30 K/ps", "note": "Over 14 of 24 sites, with a standard error of about 0.75. In r²SCAN the defect would probably ionise first at 4 of them.", "r²SCAN": 4.7, "HSE06": 4.4, "DD-PBE0": 4.3, "HISS": 3.0, "HSE06, relaxed": 4.4}, {"member": "In:Al = 2:1, in cells of 150 atoms, cooled at 30 K/ps", "note": "Over 5 of 6 sites, with a standard error of about 0.70.", "r²SCAN": 6.0, "HSE06": 5.7, "DD-PBE0": 5.4, "HISS": 4.2, "HSE06, relaxed": 5.7}, {"member": "In:Ga = 2:1, in cells of 180 atoms, cooled at 10 K/ps", "note": "Over 21 of 24 sites, with a standard error of about 0.62. In r²SCAN the defect would probably ionise first at 7 of them.", "r²SCAN": 5.1, "HSE06": 4.8, "DD-PBE0": 4.6, "HISS": 3.2, "HSE06, relaxed": 4.8}], "agreement": {"margin": 1.06, "all methods": {"on_each_member's_sign": {"agree": 3, "disagree": 0}, "on_each_pair's_order": {"agree": 1, "disagree": 0, "too_close_to_tell": 2}}, "HSE06 against r²SCAN": {"on_each_member's_sign": {"agree": 3, "disagree": 0}, "on_each_pair's_order": {"agree": 1, "disagree": 0, "too_close_to_tell": 2}, "mean_difference": -0.3, "mean_absolute_difference_as_percent_of_the_mean_size": 5.7, "mean_absolute_difference_in_changes_between_members_as_percent_of_their_mean_size": null}, "DD-PBE0 against r²SCAN": {"on_each_member's_sign": {"agree": 3, "disagree": 0}, "on_each_pair's_order": {"agree": 1, "disagree": 0, "too_close_to_tell": 2}, "mean_difference": -0.5, "mean_absolute_difference_as_percent_of_the_mean_size": 9.5, "mean_absolute_difference_in_changes_between_members_as_percent_of_their_mean_size": null}, "HISS against r²SCAN": {"on_each_member's_sign": {"agree": 3, "disagree": 0}, "on_each_pair's_order": {"agree": 1, "disagree": 0, "too_close_to_tell": 2}, "mean_difference": -1.8, "mean_absolute_difference_as_percent_of_the_mean_size": 34.2, "mean_absolute_difference_in_changes_between_members_as_percent_of_their_mean_size": null}, "HSE06, relaxed against r²SCAN": {"on_each_member's_sign": {"agree": 3, "disagree": 0}, "on_each_pair's_order": {"agree": 1, "disagree": 0, "too_close_to_tell": 2}, "mean_difference": -0.3, "mean_absolute_difference_as_percent_of_the_mean_size": 5.7, "mean_absolute_difference_in_changes_between_members_as_percent_of_their_mean_size": null}}}, {"quantity": "the mean over sites of the barrier of the lowest hop found at charge +1 (H moves among the metals), in eV", "methods_and_checks": [{"for": ["In:Zn = 2:1, in cells of 168 atoms, cooled at 30 K/ps", "In:Ga = 2:1, in cells of 180 atoms, cooled at 10 K/ps"], "about": "Plane-wave PAW DFT, in periodic amorphous cells of about 72 metal atoms that a learned potential quenched and r²SCAN relaxed. r²SCAN found the structures, and the hybrids are single points there. DD-PBE0 has 1/ε∞ of exact exchange, and HISS is a double range-separated hybrid. \"HSE06, relaxed\" is no single point, but has each structure converged again in HSE06. At each charge DFT relaxed starting structures about the site, and for a full shell that stayed there a learned potential proposed more. The lowest form at the site was taken, which needn't be the lowest in the cell. Where hops were searched, it then settled, step by step, into any lower minimum that it reaches with its electrons kept, either over less than 0.2 eV or, if that minimum is no hop away, by a way no higher than its lowest hop. Values are for the settled form unless they say otherwise. Only forms with the H on metal were searched, and a hydroxyl beside trapped electrons may lie lower. Further electrons count as the defect's if a metal within 4.2 Å of the H has a good share of them, so their trap may be a new bond beside it. Some starts at −1 moved metals or an O by 1 to 3 Å to make room for one, and how fast such a form arises is unknown. The learned potential followed up only the first round of those starts, and only where that gave a new or lower form. A hop moves an O or H by over 1.5 Å to another site, or changes what an H is bonded to. It keeps any trapped electrons at every minimum and saddle on its way, and in r²SCAN has a barrier back of at least 0.15 eV. Its barrier is r²SCAN's highest saddle over the start, with no zero-point energy or correction for images. Where it has several, those within 0.1 eV of that one were tested too, and some lower ones, as where its prefactor is large. Its rate adds the waiting time over any of them that lengthens the wait by a quarter or more in some method. An untested one may still be the slowest. A rate is along that one way, and counts no time in any minimum but the start. A hop's end may fall further. A single hop may be undone, so these aren't the activation energies of diffusion. A hop is a site's lowest of its sort in r²SCAN, even where the defect would sooner ionise. A site has no value where none of that sort was converged, and may have none where its search suggests a lower one, so those that have one needn't be typical. Nor has it one in a method in which the hop is shallow, with a filled level at its start or a counted saddle over the conduction edge or within 0.3 eV of it. Two sites of a cell that give the same values, as where they lead to one form, count once. The methods share their sites, so they can agree on a difference that is only the sites' scatter, and the margin is only about one standard error of a difference. Against the RPA at the same structures, 36 barriers of defects with H were on average 12% lower in r²SCAN, and 7 to 8% in HSE06 and DD-PBE0, while HISS's scattered by 12%. For 24 of bare vacancies, the root mean square difference was 5% in HSE06 and DD-PBE0, 10% in r²SCAN and 14% in HISS. Converged again in cells eight times as large, in r²SCAN at the lower cutoff, 61 barriers moved by 0.10 eV (root mean square; 12% of their mean), and most where the defect rearranges the film widely. Nine more had saddles whose filled level lay over r²SCAN's conduction edge or within 0.3 eV of it, and at least four of those ionised. Even with their electrons kept at the defect, the nine fell by 25% on average (17% in HSE06 at those structures), and two by over 75%. We found no measured barrier or rate that is known to be this defect's, so these values are unchecked. Models of films' anneals and transistors' drift that were built on like calculations have missed their tests against measurements."}, {"for": ["In:Al = 2:1, in cells of 150 atoms, cooled at 30 K/ps"], "about": "Plane-wave PAW DFT, in periodic amorphous cells of 52 to 72 metal atoms that a learned potential quenched and r²SCAN relaxed. r²SCAN found the structures, and the hybrids are single points there. DD-PBE0 has 1/ε∞ of exact exchange, and HISS is a double range-separated hybrid. \"HSE06, relaxed\" is no single point, but has each structure converged again in HSE06. At each charge DFT relaxed starting structures about the site, and for a full shell that stayed there a learned potential proposed more. The lowest form at the site was taken, which needn't be the lowest in the cell. Where hops were searched, it then settled, step by step, into any lower minimum that it reaches with its electrons kept, either over less than 0.2 eV or, if that minimum is no hop away, by a way no higher than its lowest hop. Values are for the settled form unless they say otherwise. Only forms with the H on metal were searched, and a hydroxyl beside trapped electrons may lie lower, as one did by 1.1 eV in r²SCAN in a cell of amorphous SnO₂. Further electrons count as the defect's if a metal within 4.2 Å of the H has a good share of them, so their trap may be a new bond beside it. Some starts at −1 moved metals, an O or the H by 1 to 3 Å to make room for one, and how fast such a form arises is unknown. The learned potential followed up only the first round of those starts, and only where that gave a new or lower form. A hop moves an O or H by over 1.5 Å to another site, or changes what an H is bonded to. It keeps any trapped electrons at every minimum and saddle on its way, and in r²SCAN has a barrier back of at least 0.15 eV. Its barrier is r²SCAN's highest saddle over the start, with no zero-point energy or correction for images. Where it has several, those within 0.1 eV of that one were tested too, and some lower ones, as where its prefactor is large. Its rate adds the waiting time over any of them that lengthens the wait by a quarter or more in some method. An untested one may still be the slowest. A rate is along that one way, and counts no time in any minimum but the start. A hop's end may fall further. A single hop may be undone, so these aren't the activation energies of diffusion. A hop is a site's lowest of its sort in r²SCAN, even where the defect would sooner ionise. A site has no value where none of that sort was converged, and may have none where its search suggests a lower one, so those that have one needn't be typical. Nor has it one in a method in which the hop is shallow, with a filled level at its start or a counted saddle over the conduction edge or within 0.3 eV of it. Two sites of a cell that give the same values, as where they lead to one form, count once. The methods share their sites, so they can agree on a difference that is only the sites' scatter, and the margin is only about one standard error of a difference. A random sample of defects was repeated, across some tens of amorphous oxides of In or Sn with various other cations. Against the RPA at the same structures, 227 barriers differed by 14% of their mean in r²SCAN, 8% in HSE06, 7% in DD-PBE0 and 18% in HISS (root mean squares). On average r²SCAN's were 7% lower, and HISS's 7% higher. The following tests are of the same methods in amorphous In–Ga–Zn oxides, and not in this film. Converged again in cells eight times as large, in r²SCAN at the lower cutoff, 61 barriers moved by 0.10 eV (root mean square; 12% of their mean), and most where the defect rearranges the film widely. Nine more had saddles whose filled level lay over r²SCAN's conduction edge or within 0.3 eV of it, and at least four of those ionised. Even with their electrons kept at the defect, the nine fell by 25% on average (17% in HSE06 at those structures), and two by over 75%. Nothing that this method gives for defects in this film has been checked against measurements. Against six measured amorphous oxides with Sn or Mg, HSE06's gaps were on average 31% too narrow, and HISS's and DD-PBE0's 12 and 15% off (root mean squares). What follows is of the same method in oxides of In, Ga and Zn alone. We found no measured barrier or rate that is known to be this defect's, so these values are unchecked. Models of films' anneals and transistors' drift that were built on like calculations have missed their tests against measurements."}], "members": [{"member": "In:Zn = 2:1, in cells of 168 atoms, cooled at 30 K/ps", "note": "Over 15 of 24 sites, with a standard error of about 0.11. In r²SCAN the defect would probably ionise first at 4 of them.", "r²SCAN": 1.25, "HSE06": 1.27, "DD-PBE0": 1.28, "HISS": 1.36, "HSE06, relaxed": 1.26}, {"member": "In:Al = 2:1, in cells of 150 atoms, cooled at 30 K/ps", "note": "Over 6 of 6 sites, with a standard error of about 0.16. In r²SCAN the defect would probably ionise first at 1 of them.", "r²SCAN": 1.24, "HSE06": 1.21, "DD-PBE0": 1.22, "HISS": 1.26, "HSE06, relaxed": 1.19}, {"member": "In:Ga = 2:1, in cells of 180 atoms, cooled at 10 K/ps", "note": "Over 18 of 24 sites, with a standard error of about 0.15. In r²SCAN the defect would probably ionise first at 7 of them.", "r²SCAN": 1.72, "HSE06": 1.72, "DD-PBE0": 1.73, "HISS": 1.8, "HSE06, relaxed": 1.72}], "agreement": {"margin": 0.22, "all methods": {"on_each_member's_sign": {"agree": 3, "disagree": 0}, "on_each_pair's_order": {"agree": 2, "disagree": 0, "too_close_to_tell": 1}}, "HSE06 against r²SCAN": {"on_each_member's_sign": {"agree": 3, "disagree": 0}, "on_each_pair's_order": {"agree": 2, "disagree": 0, "too_close_to_tell": 1}, "mean_difference": -0.00333, "mean_absolute_difference_as_percent_of_the_mean_size": 1.2, "mean_absolute_difference_in_changes_between_members_as_percent_of_their_mean_size": 10.4}, "DD-PBE0 against r²SCAN": {"on_each_member's_sign": {"agree": 3, "disagree": 0}, "on_each_pair's_order": {"agree": 2, "disagree": 0, "too_close_to_tell": 1}, "mean_difference": 0.00667, "mean_absolute_difference_as_percent_of_the_mean_size": 1.4, "mean_absolute_difference_in_changes_between_members_as_percent_of_their_mean_size": 10.4}, "HISS against r²SCAN": {"on_each_member's_sign": {"agree": 3, "disagree": 0}, "on_each_pair's_order": {"agree": 2, "disagree": 0, "too_close_to_tell": 1}, "mean_difference": 0.07, "mean_absolute_difference_as_percent_of_the_mean_size": 5.0, "mean_absolute_difference_in_changes_between_members_as_percent_of_their_mean_size": 18.8}, "HSE06, relaxed against r²SCAN": {"on_each_member's_sign": {"agree": 3, "disagree": 0}, "on_each_pair's_order": {"agree": 2, "disagree": 0, "too_close_to_tell": 1}, "mean_difference": -0.0133, "mean_absolute_difference_as_percent_of_the_mean_size": 1.4, "mean_absolute_difference_in_changes_between_members_as_percent_of_their_mean_size": 12.5}}}, {"quantity": "the mean over sites of log10 of the rate per second of the lowest hop found at charge +1 (H moves among the metals), at 400 °C", "methods_and_checks": [{"for": ["In:Zn = 2:1, in cells of 168 atoms, cooled at 30 K/ps", "In:Ga = 2:1, in cells of 180 atoms, cooled at 10 K/ps"], "about": "Plane-wave PAW DFT, in periodic amorphous cells of about 72 metal atoms that a learned potential quenched and r²SCAN relaxed. r²SCAN found the structures, and the hybrids are single points there. DD-PBE0 has 1/ε∞ of exact exchange, and HISS is a double range-separated hybrid. \"HSE06, relaxed\" is no single point, but has each structure converged again in HSE06. At each charge DFT relaxed starting structures about the site, and for a full shell that stayed there a learned potential proposed more. The lowest form at the site was taken, which needn't be the lowest in the cell. Where hops were searched, it then settled, step by step, into any lower minimum that it reaches with its electrons kept, either over less than 0.2 eV or, if that minimum is no hop away, by a way no higher than its lowest hop. Values are for the settled form unless they say otherwise. Only forms with the H on metal were searched, and a hydroxyl beside trapped electrons may lie lower. Further electrons count as the defect's if a metal within 4.2 Å of the H has a good share of them, so their trap may be a new bond beside it. Some starts at −1 moved metals or an O by 1 to 3 Å to make room for one, and how fast such a form arises is unknown. The learned potential followed up only the first round of those starts, and only where that gave a new or lower form. A hop moves an O or H by over 1.5 Å to another site, or changes what an H is bonded to. It keeps any trapped electrons at every minimum and saddle on its way, and in r²SCAN has a barrier back of at least 0.15 eV. Its barrier is r²SCAN's highest saddle over the start, with no zero-point energy or correction for images. Where it has several, those within 0.1 eV of that one were tested too, and some lower ones, as where its prefactor is large. Its rate adds the waiting time over any of them that lengthens the wait by a quarter or more in some method. An untested one may still be the slowest. A rate is along that one way, and counts no time in any minimum but the start. A hop's end may fall further. A single hop may be undone, so these aren't the activation energies of diffusion. A hop is a site's lowest of its sort in r²SCAN, even where the defect would sooner ionise. A site has no value where none of that sort was converged, and may have none where its search suggests a lower one, so those that have one needn't be typical. Nor has it one in a method in which the hop is shallow, with a filled level at its start or a counted saddle over the conduction edge or within 0.3 eV of it. Rates are from harmonic transition-state theory with quantum modes and no thermal expansion, times Skodje and Truhlar's tunnelling factor for a parabolic barrier. A prefactor is one saddle's rate divided by exp(−barrier/kT), so it includes the zero-point energy, which the barrier leaves out. Every method's rate has r²SCAN's prefactor, in which any other mode within 15 cm⁻¹ of zero counts as 15. Two sites of a cell that give the same values, as where they lead to one form, count once. The methods share their sites, so they can agree on a difference that is only the sites' scatter, and the margin is only about one standard error of a difference. Against the RPA at the same structures, 36 barriers of defects with H were on average 12% lower in r²SCAN, and 7 to 8% in HSE06 and DD-PBE0, while HISS's scattered by 12%. For 24 of bare vacancies, the root mean square difference was 5% in HSE06 and DD-PBE0, 10% in r²SCAN and 14% in HISS. Converged again in cells eight times as large, in r²SCAN at the lower cutoff, 61 barriers moved by 0.10 eV (root mean square; 12% of their mean), and most where the defect rearranges the film widely. Nine more had saddles whose filled level lay over r²SCAN's conduction edge or within 0.3 eV of it, and at least four of those ionised. Even with their electrons kept at the defect, the nine fell by 25% on average (17% in HSE06 at those structures), and two by over 75%. We found no measured barrier or rate that is known to be this defect's, so these values are unchecked. Models of films' anneals and transistors' drift that were built on like calculations have missed their tests against measurements."}, {"for": ["In:Al = 2:1, in cells of 150 atoms, cooled at 30 K/ps"], "about": "Plane-wave PAW DFT, in periodic amorphous cells of 52 to 72 metal atoms that a learned potential quenched and r²SCAN relaxed. r²SCAN found the structures, and the hybrids are single points there. DD-PBE0 has 1/ε∞ of exact exchange, and HISS is a double range-separated hybrid. \"HSE06, relaxed\" is no single point, but has each structure converged again in HSE06. At each charge DFT relaxed starting structures about the site, and for a full shell that stayed there a learned potential proposed more. The lowest form at the site was taken, which needn't be the lowest in the cell. Where hops were searched, it then settled, step by step, into any lower minimum that it reaches with its electrons kept, either over less than 0.2 eV or, if that minimum is no hop away, by a way no higher than its lowest hop. Values are for the settled form unless they say otherwise. Only forms with the H on metal were searched, and a hydroxyl beside trapped electrons may lie lower, as one did by 1.1 eV in r²SCAN in a cell of amorphous SnO₂. Further electrons count as the defect's if a metal within 4.2 Å of the H has a good share of them, so their trap may be a new bond beside it. Some starts at −1 moved metals, an O or the H by 1 to 3 Å to make room for one, and how fast such a form arises is unknown. The learned potential followed up only the first round of those starts, and only where that gave a new or lower form. A hop moves an O or H by over 1.5 Å to another site, or changes what an H is bonded to. It keeps any trapped electrons at every minimum and saddle on its way, and in r²SCAN has a barrier back of at least 0.15 eV. Its barrier is r²SCAN's highest saddle over the start, with no zero-point energy or correction for images. Where it has several, those within 0.1 eV of that one were tested too, and some lower ones, as where its prefactor is large. Its rate adds the waiting time over any of them that lengthens the wait by a quarter or more in some method. An untested one may still be the slowest. A rate is along that one way, and counts no time in any minimum but the start. A hop's end may fall further. A single hop may be undone, so these aren't the activation energies of diffusion. A hop is a site's lowest of its sort in r²SCAN, even where the defect would sooner ionise. A site has no value where none of that sort was converged, and may have none where its search suggests a lower one, so those that have one needn't be typical. Nor has it one in a method in which the hop is shallow, with a filled level at its start or a counted saddle over the conduction edge or within 0.3 eV of it. Rates are from harmonic transition-state theory with quantum modes and no thermal expansion, times Skodje and Truhlar's tunnelling factor for a parabolic barrier. A prefactor is one saddle's rate divided by exp(−barrier/kT), so it includes the zero-point energy, which the barrier leaves out. Every method's rate has r²SCAN's prefactor, in which any other mode within 15 cm⁻¹ of zero counts as 15. Two sites of a cell that give the same values, as where they lead to one form, count once. The methods share their sites, so they can agree on a difference that is only the sites' scatter, and the margin is only about one standard error of a difference. A random sample of defects was repeated, across some tens of amorphous oxides of In or Sn with various other cations. Against the RPA at the same structures, 227 barriers differed by 14% of their mean in r²SCAN, 8% in HSE06, 7% in DD-PBE0 and 18% in HISS (root mean squares). On average r²SCAN's were 7% lower, and HISS's 7% higher. The following tests are of the same methods in amorphous In–Ga–Zn oxides, and not in this film. Converged again in cells eight times as large, in r²SCAN at the lower cutoff, 61 barriers moved by 0.10 eV (root mean square; 12% of their mean), and most where the defect rearranges the film widely. Nine more had saddles whose filled level lay over r²SCAN's conduction edge or within 0.3 eV of it, and at least four of those ionised. Even with their electrons kept at the defect, the nine fell by 25% on average (17% in HSE06 at those structures), and two by over 75%. Nothing that this method gives for defects in this film has been checked against measurements. Against six measured amorphous oxides with Sn or Mg, HSE06's gaps were on average 31% too narrow, and HISS's and DD-PBE0's 12 and 15% off (root mean squares). What follows is of the same method in oxides of In, Ga and Zn alone. We found no measured barrier or rate that is known to be this defect's, so these values are unchecked. Models of films' anneals and transistors' drift that were built on like calculations have missed their tests against measurements."}], "members": [{"member": "In:Zn = 2:1, in cells of 168 atoms, cooled at 30 K/ps", "note": "Over 15 of 24 sites, with a standard error of about 0.80. In r²SCAN the defect would probably ionise first at 4 of them.", "r²SCAN": 4.2, "HSE06": 3.9, "DD-PBE0": 3.9, "HISS": 3.3, "HSE06, relaxed": 4.0}, {"member": "In:Al = 2:1, in cells of 150 atoms, cooled at 30 K/ps", "note": "Over 6 of 6 sites, with a standard error of about 1.04. In r²SCAN the defect would probably ionise first at 1 of them.", "r²SCAN": 4.0, "HSE06": 4.2, "DD-PBE0": 4.1, "HISS": 3.8, "HSE06, relaxed": 4.3}, {"member": "In:Ga = 2:1, in cells of 180 atoms, cooled at 10 K/ps", "note": "Over 18 of 24 sites, with a standard error of about 1.13. In r²SCAN the defect would probably ionise first at 7 of them.", "r²SCAN": 0.3, "HSE06": 0.3, "DD-PBE0": 0.2, "HISS": -0.3, "HSE06, relaxed": 0.3}], "agreement": {"margin": 1.6, "all methods": {"on_each_member's_sign": {"agree": 2, "disagree": 0, "too_close_to_tell": 1}, "on_each_pair's_order": {"agree": 2, "disagree": 0, "too_close_to_tell": 1}}, "HSE06 against r²SCAN": {"on_each_member's_sign": {"agree": 2, "disagree": 0, "too_close_to_tell": 1}, "on_each_pair's_order": {"agree": 2, "disagree": 0, "too_close_to_tell": 1}, "mean_difference": -0.0333, "mean_absolute_difference_as_percent_of_the_mean_size": 5.9, "mean_absolute_difference_in_changes_between_members_as_percent_of_their_mean_size": 12.8}, "DD-PBE0 against r²SCAN": {"on_each_member's_sign": {"agree": 2, "disagree": 0, "too_close_to_tell": 1}, "on_each_pair's_order": {"agree": 2, "disagree": 0, "too_close_to_tell": 1}, "mean_difference": -0.1, "mean_absolute_difference_as_percent_of_the_mean_size": 5.9, "mean_absolute_difference_in_changes_between_members_as_percent_of_their_mean_size": 10.3}, "HISS against r²SCAN": {"on_each_member's_sign": {"agree": 2, "disagree": 0, "too_close_to_tell": 1}, "on_each_pair's_order": {"agree": 2, "disagree": 0, "too_close_to_tell": 1}, "mean_difference": -0.567, "mean_absolute_difference_as_percent_of_the_mean_size": 20.0, "mean_absolute_difference_in_changes_between_members_as_percent_of_their_mean_size": 17.9}, "HSE06, relaxed against r²SCAN": {"on_each_member's_sign": {"agree": 2, "disagree": 0, "too_close_to_tell": 1}, "on_each_pair's_order": {"agree": 2, "disagree": 0, "too_close_to_tell": 1}, "mean_difference": 0.0333, "mean_absolute_difference_as_percent_of_the_mean_size": 5.9, "mean_absolute_difference_in_changes_between_members_as_percent_of_their_mean_size": 12.8}}}]}